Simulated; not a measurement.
{"material": "In in hcp Co at 600 K", "family": "solutes at the grain boundaries of liners, plugs and other chip metals", "design": {"metal": "hcp Co", "solute": "In", "kelvin": 600}, "subject": "A solute's segregation to high-angle grain boundaries of a metal", "method": "The DFT code: r²SCAN with PAW at 420 eV and Gaussian smearing of 0.2 eV, extrapolated to none, with spin where the host is Co, and a starting spin on solutes that may keep one. One solute lies in a crystal of 96 to 128 atoms, or at one of three high-angle boundaries in a periodic bicrystal of 80 to 112. The learned potential PET-OMat (or PET-MAD, for Ti, and for O and F in Co, Mo and W) picks up to four sites at each, and DFT relaxes them. The boundaries' widths, the harmonic vibrations and the thermal expansion come from such a potential. White and Coghlan's isotherm combines the sites. Each energy is corrected, from DFT's stress, for the strain that the cell would release if the grain could swell or the boundary widen. The boundary's stiffness is the potential's.", "check_against_measurements": {"summary": "No usable free energy of one solute was found measured in any of these metals, so the checks are on others. On fourteen pairs in Cu, Ni, Al, Pt and Nb, the change between two solutes was 0.28 eV off, against 0.46 for predicting no change, and on ten in Fe it was 0.55 against 0.35, mostly since P and S were 1.1 and 0.7 eV too strong, with nearly every large change in the right direction. The measured values were about 0.6 of ours, so the error grows with the strength. Four pairs in hcp metals were checked, which is too few for a verdict. Ca and Y in Mg (−0.37 and −0.25 eV) were near the −0.32 and −0.27 that we derived from single boundaries' profiles (Mouhib 2024, whose own value from the peak is about −0.16, and Robson 2016). Co and Cr in Zr were too strong by 1.2 and 0.5 eV, against tracer diffusion's −0.07 and 0 (Corvalán Moya 2007), and the cause is unchecked. In an as-grown Ru film, which needn't be at equilibrium, one impurity that segregates in our calculation wasn't enriched at the boundaries (Wang and co-workers). Nothing checks the deepest site or the added volume, and the clean boundaries' energies, which the reports print, failed a check against hot metals, by threefold in W and Mo.", "properties": {"free energy of segregation to the boundaries": {"bar": "unchecked", "least_change_taken_as_resolved": "0.7 eV"}}, "failed": {"a clean boundary's energy": "an error in a change of 0.60 in the logarithm, against a bar of 0.30 and 0.50 for predicting no change"}}, "limits": "Three ordered boundaries stand for a polycrystal's. The sites fill independently, so solutes neither attract nor repel one another, beyond their own images 5 to 10 Å away. Whether the solute would dissolve or precipitate isn't tested. A site is set aside if the boundary rebuilds around it and stays so without the solute. In the small cell one grain can slide about 1 Å towards a solute. Such sites are kept, and their number is rough. A solute with no preference comes out near −0.05 eV, since the sites that are counted can make several monolayers. The boundaries in Ti, hcp Co and Au include twins or other boundaries of low energy, since some that are more general rebuild in the potential. r²SCAN in the DFT code gives hcp Co a fault of −75 mJ/m², against a measured 27 (Korner 1983), and magnetises Pd, which is held nonmagnetic here. The causes are unchecked. A solute with spin starts from one state in each cell, and no lower one is sought. In test cells of non-magnetic metals, of which only Cu's had a grain boundary, other starts lowered none by more than 0.13 eV, except Co in Au (0.7 eV). At the twist boundaries of Ti and hcp Co, the k-mesh lacks some of the cell's symmetry along its long axis, which the DFT code may warn of. The effect wasn't measured.", "values": [{"property": "volume that one dissolved atom adds", "value": 9.408, "unit": "Å³"}, {"property": "free energy of segregation to the boundaries", "value": -0.506, "unit": "eV"}, {"property": "segregation energy at the deepest site that was calculated", "value": -0.638, "unit": "eV"}], "free_energy_of_segregation_eV_by_kelvin": {"400": -0.508, "500": -0.507, "600": -0.506, "700": -0.505, "800": -0.505, "900": -0.504}, "report": "Co is hcp here, with a = 2.471 Å, c = 4.017 Å and a bulk modulus of 233 GPa, and is ferromagnetic, with 1.88 µB an atom.\nIn the grain, In (in place of one Co, 12 neighbours at 2.56–2.57 Å and the next at 3.48) changes the volume by +9.41 Å³, or +89% of one Co atom's. The learned potential PET-OMat relaxed that cell, and r²SCAN relaxed it further.\nThe energy to move one In from the grain to each site, without vibrations, so that a negative one attracts it. The learned potential PET-OMat picked and first relaxed these sites, and r²SCAN in the DFT code relaxed them further wherever its forces asked for that. A site's number names a place in that clean boundary, and is the same for every solute in this metal. Its count can take in other sites that are nearly alike.\n  (11-22) twin, clean 0.46 J/m² at 0 K:\n    -0.50 eV, counted as 19.8 sites/nm² (in place of one Co, 0.2 Å from site 1, with like sites only 2.31 Å apart, 12 neighbours at 2.50–2.98 Å and the next at 3.32)\n    -0.50 eV, counted as 9.9 sites/nm² (in place of one Co, 0.1 Å from site 3, with like sites only 2.48 Å apart, 12 neighbours at 2.58–2.66 Å and the next at 3.39)\n    -0.11 eV, counted as 19.8 sites/nm² (in place of one Co, 0.1 Å from site 2, with like sites only 2.46 Å apart, 12 neighbours at 2.54–2.62 Å and the next at 3.44)\n    Sites set aside, since the metal stayed rebuilt in the potential once the solute was gone: 2.\n  (10-13) twin, clean 0.31 J/m² at 0 K:\n    -0.64 eV, counted as 5.3 sites/nm² (in place of one Co, 0.0 Å from site 4, with like sites only 2.47 Å apart, 12 neighbours at 2.57–2.65 Å and the next at 3.48)\n    -0.27 eV, counted as 16.0 sites/nm² (in place of one Co, 0.1 Å from site 7, with like sites only 2.45 Å apart, 12 neighbours at 2.53–2.65 Å and the next at 3.41)\n    -0.14 eV, counted as 10.7 sites/nm² (in place of one Co, 0.1 Å from site 1, with like sites only 2.33 Å apart, 11 neighbours at 2.47–2.61 Å and the next at 3.33)\n  Σ7(0001) twist, clean 0.39 J/m² at 0 K:\n    -0.20 eV, counted as 16.2 sites/nm² (in place of one Co, 0.4 Å from site 1, with like sites only 2.26 Å apart, 10 neighbours at 2.45–2.62 Å and the next at 3.17)\n    +0.09 eV, counted as 5.4 sites/nm² (in place of one Co, 0.0 Å from site 3, 12 neighbours at 2.51–2.60 Å and the next at 3.47)\n    +0.18 eV, counted as 16.2 sites/nm² (in place of one Co, 0.0 Å from site 6, with like sites only 2.42 Å apart, 12 neighbours at 2.54–2.59 Å and the next at 3.44)\n    Sites set aside, since the metal stayed rebuilt in the potential once the solute was gone: 1.\nTo the three boundaries together, at 600 K and a quarter of a monolayer, the free energy of segregation is -0.51 eV. It would be -0.48 without the vibrations and thermal expansion, which are the learned potential's, on the structures that it relaxed.\nThe isotherm gives every solute a lone atom's energy, even on neighbouring sites. If only every second one could fill where like sites are marked as close, and no site but those listed, the free energy would be -0.44 eV.", "cells": [{"cell": "clean grain", "dft_version": "0.2.0", "k_mesh": [7, 7, 5], "energy_eV": -492626.2541884353, "stress_GPa": [[-0.0817, 0.0, -0.0], [0.0, -0.0817, -0.0], [-0.0, -0.0, -0.3744]], "total_site_moment_bohr_magnetons": 180.86, "start_made_by": "the ideal lattice", "start_angstrom": {"symbols": ["Co", "Co", "Co", "Co", "Co", "Co", "Co", "Co", "Co", "Co", "Co", "Co", "Co", "Co", "Co", "Co", "Co", "Co", "Co", "Co", "Co", "Co", "Co", "Co", "Co", "Co", "Co", "Co", "Co", "Co", "Co", "Co", "Co", "Co", "Co", "Co", "Co", "Co", "Co", "Co", "Co", "Co", "Co", "Co", "Co", "Co", "Co", "Co", "Co", "Co", "Co", "Co", "Co", "Co", "Co", "Co", "Co", "Co", "Co", "Co", "Co", "Co", "Co", "Co", "Co", "Co", "Co", "Co", "Co", "Co", "Co", "Co", "Co", "Co", "Co", "Co", "Co", "Co", "Co", "Co", "Co", "Co", "Co", "Co", "Co", "Co", "Co", "Co", "Co", "Co", "Co", "Co", "Co", "Co", "Co", "Co"], "cell": [[9.8848, 0.0, 0.0], [-4.9424, 8.560488, 0.0], [0.0, 0.0, 12.0507]], "positions": [[0.0, 0.0, 0.0], [0.0, 1.426748, 2.00845], [0.0, 0.0, 4.0169], [0.0, 1.426748, 6.02535], [0.0, 0.0, 8.0338], [0.0, 1.426748, 10.04225], [-1.2356, 2.140122, 0.0], [-1.2356, 3.56687, 2.00845], [-1.2356, 2.140122, 4.0169], [-1.2356, 3.56687, 6.02535], [-1.2356, 2.140122, 8.0338], [-1.2356, 3.56687, 10.04225], [-2.4712, 4.280244, 0.0], [-2.4712, 5.706992, 2.00845], [-2.4712, 4.280244, 4.0169], [-2.4712, 5.706992, 6.02535], [-2.4712, 4.280244, 8.0338], [-2.4712, 5.706992, 10.04225], [-3.7068, 6.420366, 0.0], [-3.7068, 7.847114, 2.00845], [-3.7068, 6.420366, 4.0169], [-3.7068, 7.847114, 6.02535], [-3.7068, 6.420366, 8.0338], [-3.7068, 7.847114, 10.04225], [2.4712, 0.0, 0.0], [2.4712, 1.426748, 2.00845], [2.4712, 0.0, 4.0169], [2.4712, 1.426748, 6.02535], [2.4712, 0.0, 8.0338], [2.4712, 1.426748, 10.04225], [1.2356, 2.140122, 0.0], [1.2356, 3.56687, 2.00845], [1.2356, 2.140122, 4.0169], [1.2356, 3.56687, 6.02535], [1.2356, 2.140122, 8.0338], [1.2356, 3.56687, 10.04225], [0.0, 4.280244, 0.0], [0.0, 5.706992, 2.00845], [0.0, 4.280244, 4.0169], [0.0, 5.706992, 6.02535], [0.0, 4.280244, 8.0338], [0.0, 5.706992, 10.04225], [-1.2356, 6.420366, 0.0], [-1.2356, 7.847114, 2.00845], [-1.2356, 6.420366, 4.0169], [-1.2356, 7.847114, 6.02535], [-1.2356, 6.420366, 8.0338], [-1.2356, 7.847114, 10.04225], [4.9424, 0.0, 0.0], [4.9424, 1.426748, 2.00845], [4.9424, 0.0, 4.0169], [4.9424, 1.426748, 6.02535], [4.9424, 0.0, 8.0338], [4.9424, 1.426748, 10.04225], [3.7068, 2.140122, 0.0], [3.7068, 3.56687, 2.00845], [3.7068, 2.140122, 4.0169], [3.7068, 3.56687, 6.02535], [3.7068, 2.140122, 8.0338], [3.7068, 3.56687, 10.04225], [2.4712, 4.280244, 0.0], [2.4712, 5.706992, 2.00845], [2.4712, 4.280244, 4.0169], [2.4712, 5.706992, 6.02535], [2.4712, 4.280244, 8.0338], [2.4712, 5.706992, 10.04225], [1.2356, 6.420366, 0.0], [1.2356, 7.847114, 2.00845], [1.2356, 6.420366, 4.0169], [1.2356, 7.847114, 6.02535], [1.2356, 6.420366, 8.0338], [1.2356, 7.847114, 10.04225], [7.4136, 0.0, 0.0], [7.4136, 1.426748, 2.00845], [7.4136, 0.0, 4.0169], [7.4136, 1.426748, 6.02535], [7.4136, 0.0, 8.0338], [7.4136, 1.426748, 10.04225], [6.178, 2.140122, 0.0], [6.178, 3.56687, 2.00845], [6.178, 2.140122, 4.0169], [6.178, 3.56687, 6.02535], [6.178, 2.140122, 8.0338], [6.178, 3.56687, 10.04225], [4.9424, 4.280244, 0.0], [4.9424, 5.706992, 2.00845], [4.9424, 4.280244, 4.0169], [4.9424, 5.706992, 6.02535], [4.9424, 4.280244, 8.0338], [4.9424, 5.706992, 10.04225], [3.7068, 6.420366, 0.0], [3.7068, 7.847114, 2.00845], [3.7068, 6.420366, 4.0169], [3.7068, 7.847114, 6.02535], [3.7068, 6.420366, 8.0338], [3.7068, 7.847114, 10.04225]]}, "relaxed_by_dft_angstrom": {"symbols": ["Co", "Co", "Co", "Co", "Co", "Co", "Co", "Co", "Co", "Co", "Co", "Co", "Co", "Co", "Co", "Co", "Co", "Co", "Co", "Co", "Co", "Co", "Co", "Co", "Co", "Co", "Co", "Co", "Co", "Co", "Co", "Co", "Co", "Co", "Co", "Co", "Co", "Co", "Co", "Co", "Co", "Co", "Co", "Co", "Co", "Co", "Co", "Co", "Co", "Co", "Co", "Co", "Co", "Co", "Co", "Co", "Co", "Co", "Co", "Co", "Co", "Co", "Co", "Co", "Co", "Co", "Co", "Co", "Co", "Co", "Co", "Co", "Co", "Co", "Co", "Co", "Co", "Co", "Co", "Co", "Co", "Co", "Co", "Co", "Co", "Co", "Co", "Co", "Co", "Co", "Co", "Co", "Co", "Co", "Co", "Co"], "cell": [[9.8848, 0.0, 0.0], [-4.9424, 8.560488, 0.0], [0.0, 0.0, 12.0507]], "positions": [[-0.0, 0.0, -0.0], [-0.0, 1.426748, 2.00845], [-0.0, 0.0, 4.0169], [-0.0, 1.426748, 6.02535], [-0.0, 0.0, 8.0338], [-0.0, 1.426748, 10.04225], [-1.2356, 2.140122, -0.0], [-1.2356, 3.56687, 2.00845], [-1.2356, 2.140122, 4.0169], [-1.2356, 3.56687, 6.02535], [-1.2356, 2.140122, 8.0338], [-1.2356, 3.56687, 10.04225], [-2.4712, 4.280244, -0.0], [-2.4712, 5.706992, 2.00845], [-2.4712, 4.280244, 4.0169], [-2.4712, 5.706992, 6.02535], [-2.4712, 4.280244, 8.0338], [-2.4712, 5.706992, 10.04225], [-3.7068, 6.420366, -0.0], [-3.7068, 7.847114, 2.00845], [-3.7068, 6.420366, 4.0169], [-3.7068, 7.847114, 6.02535], [-3.7068, 6.420366, 8.0338], [-3.7068, 7.847114, 10.04225], [2.4712, 0.0, -0.0], [2.4712, 1.426748, 2.00845], [2.4712, 0.0, 4.0169], [2.4712, 1.426748, 6.02535], [2.4712, 0.0, 8.0338], [2.4712, 1.426748, 10.04225], [1.2356, 2.140122, -0.0], [1.2356, 3.56687, 2.00845], [1.2356, 2.140122, 4.0169], [1.2356, 3.56687, 6.02535], [1.2356, 2.140122, 8.0338], [1.2356, 3.56687, 10.04225], [-0.0, 4.280244, -0.0], [-0.0, 5.706992, 2.00845], [-0.0, 4.280244, 4.0169], [-0.0, 5.706992, 6.02535], [-0.0, 4.280244, 8.0338], [-0.0, 5.706992, 10.04225], [-1.2356, 6.420366, -0.0], [-1.2356, 7.847114, 2.00845], [-1.2356, 6.420366, 4.0169], [-1.2356, 7.847114, 6.02535], [-1.2356, 6.420366, 8.0338], [-1.2356, 7.847114, 10.04225], [4.9424, 0.0, -0.0], [4.9424, 1.426748, 2.00845], [4.9424, 0.0, 4.0169], [4.9424, 1.426748, 6.02535], [4.9424, 0.0, 8.0338], [4.9424, 1.426748, 10.04225], [3.7068, 2.140122, -0.0], [3.7068, 3.56687, 2.00845], [3.7068, 2.140122, 4.0169], [3.7068, 3.56687, 6.02535], [3.7068, 2.140122, 8.0338], [3.7068, 3.56687, 10.04225], [2.4712, 4.280244, -0.0], [2.4712, 5.706992, 2.00845], [2.4712, 4.280244, 4.0169], [2.4712, 5.706992, 6.02535], [2.4712, 4.280244, 8.0338], [2.4712, 5.706992, 10.04225], [1.2356, 6.420366, -0.0], [1.2356, 7.847114, 2.00845], [1.2356, 6.420366, 4.0169], [1.2356, 7.847114, 6.02535], [1.2356, 6.420366, 8.0338], [1.2356, 7.847114, 10.04225], [7.4136, 0.0, -0.0], [7.4136, 1.426748, 2.00845], [7.4136, 0.0, 4.0169], [7.4136, 1.426748, 6.02535], [7.4136, 0.0, 8.0338], [7.4136, 1.426748, 10.04225], [6.178, 2.140122, -0.0], [6.178, 3.56687, 2.00845], [6.178, 2.140122, 4.0169], [6.178, 3.56687, 6.02535], [6.178, 2.140122, 8.0338], [6.178, 3.56687, 10.04225], [4.9424, 4.280244, -0.0], [4.9424, 5.706992, 2.00845], [4.9424, 4.280244, 4.0169], [4.9424, 5.706992, 6.02535], [4.9424, 4.280244, 8.0338], [4.9424, 5.706992, 10.04225], [3.7068, 6.420366, -0.0], [3.7068, 7.847114, 2.00845], [3.7068, 6.420366, 4.0169], [3.7068, 7.847114, 6.02535], [3.7068, 6.420366, 8.0338], [3.7068, 7.847114, 10.04225]]}}, {"cell": "grain with one In", "site": "in place of one Co, 12 neighbours at 2.56–2.57 Å and the next at 3.48", "energy_from_the_grain_eV": 0.0, "dft_version": "0.2.0", "k_mesh": [7, 7, 5], "energy_eV": -493105.14105375094, "stress_GPa": [[-2.2658, -0.0, -0.0], [-0.0, -2.2658, -0.0], [-0.0, -0.0, -2.4442]], "total_site_moment_bohr_magnetons": 178.25, "start_made_by": "relaxation in the learned potential PET-OMat", "start_angstrom": {"symbols": ["In", "Co", "Co", "Co", "Co", "Co", "Co", "Co", "Co", "Co", "Co", "Co", "Co", "Co", "Co", "Co", "Co", "Co", "Co", "Co", "Co", "Co", "Co", "Co", "Co", "Co", "Co", "Co", "Co", "Co", "Co", "Co", "Co", "Co", "Co", "Co", "Co", "Co", "Co", "Co", "Co", "Co", "Co", "Co", "Co", "Co", "Co", "Co", "Co", "Co", "Co", "Co", "Co", "Co", "Co", "Co", "Co", "Co", "Co", "Co", "Co", "Co", "Co", "Co", "Co", "Co", "Co", "Co", "Co", "Co", "Co", "Co", "Co", "Co", "Co", "Co", "Co", "Co", "Co", "Co", "Co", "Co", "Co", "Co", "Co", "Co", "Co", "Co", "Co", "Co", "Co", "Co", "Co", "Co", "Co", "Co"], "cell": [[9.8848, 0.0, 0.0], [-4.9424, 8.560488, 0.0], [0.0, 0.0, 12.0507]], "positions": [[0.000944, 0.003896, 0.004883], [0.000944, 1.483283, 2.114101], [0.000944, 0.003896, 4.040718], [0.000944, 1.434529, 6.030233], [0.000944, 0.003896, 8.019749], [0.000944, 1.483283, 9.946366], [-1.276305, 2.226715, 0.004883], [-1.235997, 3.580341, 2.025375], [-1.244122, 2.150722, 4.039384], [-1.23398, 3.57616, 6.030233], [-1.244122, 2.150722, 8.021082], [-1.235997, 3.580341, 10.035091], [-2.465617, 4.286819, 0.004883], [-2.462635, 5.70494, 2.025375], [-2.472173, 4.283034, 4.027978], [-2.465247, 5.708777, 6.030233], [-2.472173, 4.283034, 8.032488], [-2.462635, 5.70494, 10.035091], [-3.655063, 6.346845, 0.004883], [-3.66027, 7.824691, 2.114101], [-3.704784, 6.412712, 4.039384], [-3.702492, 7.849068, 6.030233], [-3.704784, 6.412712, 8.021082], [-3.66027, 7.824691, 9.946366], [2.564586, -0.001383, 0.004883], [2.46971, 1.429239, 2.008819], [2.482683, 0.008743, 4.039384], [2.476288, 1.433037, 6.030233], [2.482683, 0.008743, 8.021082], [2.46971, 1.429239, 10.051647], [1.278193, 2.226715, 0.004883], [1.237885, 3.580341, 2.025375], [1.24601, 2.150722, 4.039384], [1.235868, 3.57616, 6.030233], [1.24601, 2.150722, 8.021082], [1.237885, 3.580341, 10.035091], [0.000944, 4.293962, 0.004883], [0.000944, 5.710888, 2.019081], [0.000944, 4.285272, 4.026591], [0.000944, 5.710888, 6.030233], [0.000944, 4.285272, 8.033875], [0.000944, 5.710888, 10.041385], [-1.22615, 6.419352, 0.004883], [-1.225694, 7.847385, 2.025375], [-1.233676, 6.423697, 4.026591], [-1.230323, 7.847728, 6.030233], [-1.233676, 6.423697, 8.033875], [-1.225694, 7.847385, 10.035091], [4.943344, -0.00146, 0.004883], [4.943344, 1.428689, 2.015255], [4.943344, 0.00611, 4.027978], [4.943344, 1.432427, 6.030233], [4.943344, 0.00611, 8.032488], [4.943344, 1.428689, 10.045211], [3.714814, 2.1481, 0.004883], [3.706051, 3.571744, 2.015255], [3.709016, 2.144753, 4.017936], [3.709288, 3.569875, 6.030233], [3.709016, 2.144753, 8.04253], [3.706051, 3.571744, 10.045211], [2.467505, 4.286819, 0.004883], [2.464523, 5.70494, 2.025375], [2.474061, 4.283034, 4.027978], [2.467135, 5.708777, 6.030233], [2.474061, 4.283034, 8.032488], [2.464523, 5.70494, 10.035091], [1.228038, 6.419352, 0.004883], [1.227582, 7.847385, 2.025375], [1.235564, 6.423697, 4.026591], [1.232211, 7.847728, 6.030233], [1.235564, 6.423697, 8.033875], [1.227582, 7.847385, 10.035091], [7.322102, -0.001383, 0.004883], [7.416978, 1.429239, 2.008819], [7.404005, 0.008743, 4.039384], [7.4104, 1.433037, 6.030233], [7.404005, 0.008743, 8.021082], [7.416978, 1.429239, 10.051647], [6.171874, 2.1481, 0.004883], [6.180637, 3.571744, 2.015255], [6.177672, 2.144753, 4.017936], [6.1774, 3.569875, 6.030233], [6.177672, 2.144753, 8.04253], [6.180637, 3.571744, 10.045211], [4.943344, 4.275977, 0.004883], [4.943344, 5.713699, 2.008819], [4.943344, 4.282672, 4.017936], [4.943344, 5.706103, 6.030233], [4.943344, 4.282672, 8.04253], [4.943344, 5.713699, 10.051647], [3.656951, 6.346845, 0.004883], [3.662158, 7.824691, 2.114101], [3.706672, 6.412712, 4.039384], [3.70438, 7.849068, 6.030233], [3.706672, 6.412712, 8.021082], [3.662158, 7.824691, 9.946366]]}, "relaxed_by_dft_angstrom": {"symbols": ["In", "Co", "Co", "Co", "Co", "Co", "Co", "Co", "Co", "Co", "Co", "Co", "Co", "Co", "Co", "Co", "Co", "Co", "Co", "Co", "Co", "Co", "Co", "Co", "Co", "Co", "Co", "Co", "Co", "Co", "Co", "Co", "Co", "Co", "Co", "Co", "Co", "Co", "Co", "Co", "Co", "Co", "Co", "Co", "Co", "Co", "Co", "Co", "Co", "Co", "Co", "Co", "Co", "Co", "Co", "Co", "Co", "Co", "Co", "Co", "Co", "Co", "Co", "Co", "Co", "Co", "Co", "Co", "Co", "Co", "Co", "Co", "Co", "Co", "Co", "Co", "Co", "Co", "Co", "Co", "Co", "Co", "Co", "Co", "Co", "Co", "Co", "Co", "Co", "Co", "Co", "Co", "Co", "Co", "Co", "Co"], "cell": [[9.8848, 0.0, 0.0], [-4.9424, 8.560488, 0.0], [0.0, 0.0, 12.0507]], "positions": [[0.000944, 0.003896, 0.004883], [0.000944, 1.477724, 2.113328], [0.000944, 0.003896, 4.060104], [0.000944, 1.442141, 6.030233], [0.000944, 0.003896, 8.000362], [0.000944, 1.477724, 9.947138], [-1.267818, 2.227732, 0.004883], [-1.237187, 3.585589, 2.021964], [-1.245676, 2.149381, 4.03032], [-1.233746, 3.577658, 6.030233], [-1.245676, 2.149381, 8.030146], [-1.237187, 3.585589, 10.038502], [-2.472017, 4.283124, 0.004883], [-2.458685, 5.701285, 2.021964], [-2.472267, 4.282979, 4.027837], [-2.463833, 5.708231, 6.030233], [-2.472267, 4.282979, 8.032629], [-2.458685, 5.701285, 10.038502], [-3.649939, 6.353686, 0.004883], [-3.665084, 7.827471, 2.113328], [-3.706722, 6.412038, 4.03032], [-3.6959, 7.845262, 6.030233], [-3.706722, 6.412038, 8.030146], [-3.665084, 7.827471, 9.947138], [2.561224, -0.009241, 0.004883], [2.471858, 1.430479, 2.005926], [2.482298, 0.010759, 4.03032], [2.475694, 1.432694, 6.030233], [2.482298, 0.010759, 8.030146], [2.471858, 1.430479, 10.05454], [1.269706, 2.227732, 0.004883], [1.239075, 3.585589, 2.021964], [1.247564, 2.149381, 4.03032], [1.235634, 3.577658, 6.030233], [1.247564, 2.149381, 8.030146], [1.239075, 3.585589, 10.038502], [0.000944, 4.30923, 0.004883], [0.000944, 5.710888, 2.029894], [0.000944, 4.283642, 4.032067], [0.000944, 5.710888, 6.030233], [0.000944, 4.283642, 8.028399], [0.000944, 5.710888, 10.030572], [-1.212928, 6.411718, 0.004883], [-1.220554, 7.845791, 2.021964], [-1.235088, 6.424512, 4.032067], [-1.229143, 7.846777, 6.030233], [-1.235088, 6.424512, 8.028399], [-1.220554, 7.845791, 10.038502], [4.943344, 0.005929, 0.004883], [4.943344, 1.430169, 2.014426], [4.943344, 0.006219, 4.027837], [4.943344, 1.431134, 6.030233], [4.943344, 0.006219, 8.032629], [4.943344, 1.430169, 10.04604], [3.720457, 2.151358, 0.004883], [3.707332, 3.571004, 2.014426], [3.71002, 2.145333, 4.017143], [3.708168, 3.570522, 6.030233], [3.71002, 2.145333, 8.043323], [3.707332, 3.571004, 10.04604], [2.473905, 4.283124, 0.004883], [2.460573, 5.701285, 2.021964], [2.474155, 4.282979, 4.027837], [2.465721, 5.708231, 6.030233], [2.474155, 4.282979, 8.032629], [2.460573, 5.701285, 10.038502], [1.214816, 6.411718, 0.004883], [1.222442, 7.845791, 2.021964], [1.236976, 6.424512, 4.032067], [1.231031, 7.846777, 6.030233], [1.236976, 6.424512, 8.028399], [1.222442, 7.845791, 10.038502], [7.325464, -0.009241, 0.004883], [7.41483, 1.430479, 2.005926], [7.40439, 0.010759, 4.03032], [7.410994, 1.432694, 6.030233], [7.40439, 0.010759, 8.030146], [7.41483, 1.430479, 10.05454], [6.166231, 2.151358, 0.004883], [6.179356, 3.571004, 2.014426], [6.176668, 2.145333, 4.017143], [6.17852, 3.570522, 6.030233], [6.176668, 2.145333, 8.043323], [6.179356, 3.571004, 10.04604], [4.943344, 4.26946, 0.004883], [4.943344, 5.711219, 2.005926], [4.943344, 4.281512, 4.017143], [4.943344, 5.706789, 6.030233], [4.943344, 4.281512, 8.043323], [4.943344, 5.711219, 10.05454], [3.651827, 6.353686, 0.004883], [3.666972, 7.827471, 2.113328], [3.70861, 6.412038, 4.03032], [3.697788, 7.845262, 6.030233], [3.70861, 6.412038, 8.030146], [3.666972, 7.827471, 9.947138]]}}, {"cell": "clean (11-22) twin boundary", "dft_version": "0.2.0", "k_mesh": [5, 5, 2], "energy_eV": -410519.5424346271, "stress_GPa": [[1.3604, -0.0, -0.0], [-0.0, 0.4799, -0.1752], [-0.0, -0.1752, 0.0908]], "total_site_moment_bohr_magnetons": 152.52, "start_made_by": "relaxation in the learned potential PET-OMat", "start_angstrom": {"symbols": ["Co", "Co", "Co", "Co", "Co", "Co", "Co", "Co", "Co", "Co", "Co", "Co", "Co", "Co", "Co", "Co", "Co", "Co", "Co", "Co", "Co", "Co", "Co", "Co", "Co", "Co", "Co", "Co", "Co", "Co", "Co", "Co", "Co", "Co", "Co", "Co", "Co", "Co", "Co", "Co", "Co", "Co", "Co", "Co", "Co", "Co", "Co", "Co", "Co", "Co", "Co", "Co", "Co", "Co", "Co", "Co", "Co", "Co", "Co", "Co", "Co", "Co", "Co", "Co", "Co", "Co", "Co", "Co", "Co", "Co", "Co", "Co", "Co", "Co", "Co", "Co", "Co", "Co", "Co", "Co"], "cell": [[4.280244, 4.716176, -0.0], [-4.280244, 4.716176, -0.0], [0.0, 0.786029, 21.322806]], "positions": [[0.723944, 2.575243, 16.57412], [1.429356, 4.933331, 16.57412], [-1.423323, 6.639956, 17.659697], [-0.703622, 8.998044, 17.659697], [-3.556902, 5.983425, 18.693677], [1.429957, 3.625337, 18.693677], [2.86173, 5.321001, 19.757704], [-0.70843, 7.679089, 19.757704], [0.722395, 4.665199, 20.803039], [-2.849339, 7.023287, 20.803039], [2.862517, 3.218918, 0.538792], [-0.709217, 5.577006, 0.538792], [0.721608, 2.563116, 1.584127], [-2.848552, 4.921204, 1.584127], [-1.41678, 6.616868, 2.648154], [3.570079, 4.25878, 2.648154], [0.716799, 1.244161, 3.682134], [1.4365, 3.602249, 3.682134], [-1.416178, 5.308874, 4.767712], [-0.710766, 7.666962, 4.767712], [3.580911, 5.60091, 15.579038], [-1.427612, 7.958998, 15.579038], [0.703545, 3.863299, 14.423604], [-2.830489, 6.221387, 14.423604], [-1.425213, 7.945922, 13.262714], [-0.701731, 5.587834, 13.262714], [0.724181, 2.568097, 12.275909], [1.429119, 4.926185, 12.275909], [-1.421159, 6.626844, 11.177672], [-0.705785, 8.984932, 11.177672], [0.718963, 1.257273, 10.164159], [1.434337, 3.615361, 10.164159], [-1.415941, 5.31602, 9.065922], [-0.711003, 7.674108, 9.065922], [0.714909, 4.65437, 8.079118], [1.438391, 2.296283, 8.079118], [2.843667, 4.020818, 6.918227], [-0.690367, 6.378906, 6.918227], [1.440789, 2.283207, 5.762793], [-3.567734, 4.641295, 5.762793], [0.723944, 7.291419, 16.57412], [-2.850888, 4.933331, 16.57412], [2.856921, 6.639956, 17.659697], [-0.703622, 4.281868, 17.659697], [0.723342, 5.983425, 18.693677], [1.429957, 8.341513, 18.693677], [-1.418514, 5.321001, 19.757704], [-0.70843, 2.962913, 19.757704], [0.722395, 9.381375, 20.803039], [1.430905, 7.023287, 20.803039], [-1.417727, 3.218918, 0.538792], [-0.709217, 0.86083, 0.538792], [0.721608, 7.279292, 1.584127], [1.431692, 4.921204, 1.584127], [-1.41678, 1.900692, 2.648154], [-0.710165, 4.25878, 2.648154], [0.716799, 5.960337, 3.682134], [-2.843743, 3.602249, 3.682134], [2.864065, 5.308874, 4.767712], [-0.710766, 2.950786, 4.767712], [-0.699333, 5.60091, 15.579038], [-1.427612, 3.242822, 15.579038], [0.703545, 8.579475, 14.423604], [1.449755, 6.221387, 14.423604], [-1.425213, 3.229747, 13.262714], [3.578513, 5.587834, 13.262714], [0.724181, 7.284273, 12.275909], [-2.851125, 4.926185, 12.275909], [2.859085, 6.626844, 11.177672], [-0.705785, 4.268756, 11.177672], [0.718963, 5.973449, 10.164159], [-2.845907, 3.615361, 10.164159], [2.864303, 5.31602, 9.065922], [-0.711003, 2.957932, 9.065922], [-3.565335, 4.65437, 8.079118], [1.438391, 7.012458, 8.079118], [-1.436577, 4.020818, 6.918227], [-0.690367, 1.66273, 6.918227], [1.440789, 6.999383, 5.762793], [0.71251, 4.641295, 5.762793]]}, "relaxed_by_dft_angstrom": {"symbols": ["Co", "Co", "Co", "Co", "Co", "Co", "Co", "Co", "Co", "Co", "Co", "Co", "Co", "Co", "Co", "Co", "Co", "Co", "Co", "Co", "Co", "Co", "Co", "Co", "Co", "Co", "Co", "Co", "Co", "Co", "Co", "Co", "Co", "Co", "Co", "Co", "Co", "Co", "Co", "Co", "Co", "Co", "Co", "Co", "Co", "Co", "Co", "Co", "Co", "Co", "Co", "Co", "Co", "Co", "Co", "Co", "Co", "Co", "Co", "Co", "Co", "Co", "Co", "Co", "Co", "Co", "Co", "Co", "Co", "Co", "Co", "Co", "Co", "Co", "Co", "Co", "Co", "Co", "Co", "Co"], "cell": [[4.280244, 4.716176, 0.0], [-4.280244, 4.716176, 0.0], [0.0, 0.786029, 21.322806]], "positions": [[0.732962, 2.529974, 16.562484], [1.420337, 4.888062, 16.562484], [-1.426936, 6.599823, 17.658093], [-0.700009, 8.957911, 17.658093], [-3.56011, 5.962594, 18.68955], [1.433165, 3.604506, 18.68955], [2.861705, 5.31477, 19.758347], [-0.708406, 7.672858, 19.758347], [0.724321, 4.660887, 20.80102], [-2.851266, 7.018975, 20.80102], [2.864443, 3.22323, 0.540811], [-0.711144, 5.581318, 0.540811], [0.721583, 2.569347, 1.583484], [-2.848528, 4.927435, 1.583484], [-1.419988, 6.637699, 2.652281], [3.573287, 4.279611, 2.652281], [0.713186, 1.284294, 3.683738], [1.440113, 3.642382, 3.683738], [-1.40716, 5.354143, 4.779347], [-0.719785, 7.712231, 4.779347], [3.563577, 5.572901, 15.574572], [-1.410278, 7.930989, 15.574572], [0.697778, 3.814383, 14.421093], [-2.824722, 6.172471, 14.421093], [-1.410593, 7.943969, 13.262418], [-0.716351, 5.585881, 13.262418], [0.733114, 2.537089, 12.284213], [1.420186, 4.895177, 12.284213], [-1.429402, 6.611504, 11.176826], [-0.697543, 8.969592, 11.176826], [0.71072, 1.272613, 10.165005], [1.442579, 3.630701, 10.165005], [-1.407008, 5.347028, 9.057618], [-0.719936, 7.705116, 9.057618], [0.729529, 4.656324, 8.079413], [1.423771, 2.298236, 8.079413], [2.8379, 4.069734, 6.920738], [-0.6846, 6.427822, 6.920738], [1.423455, 2.311216, 5.76726], [-3.5504, 4.669304, 5.76726], [0.732962, 7.24615, 16.562484], [-2.859907, 4.888062, 16.562484], [2.853308, 6.599823, 17.658093], [-0.700009, 4.241735, 17.658093], [0.720134, 5.962594, 18.68955], [1.433165, 8.320682, 18.68955], [-1.418539, 5.31477, 19.758347], [-0.708406, 2.956682, 19.758347], [0.724321, 9.377063, 20.80102], [1.428978, 7.018975, 20.80102], [-1.415801, 3.22323, 0.540811], [-0.711144, 0.865142, 0.540811], [0.721583, 7.285523, 1.583484], [1.431716, 4.927435, 1.583484], [-1.419988, 1.921523, 2.652281], [-0.706957, 4.279611, 2.652281], [0.713186, 6.00047, 3.683738], [-2.840131, 3.642382, 3.683738], [2.873084, 5.354143, 4.779347], [-0.719785, 2.996055, 4.779347], [-0.716667, 5.572901, 15.574572], [-1.410278, 3.214813, 15.574572], [0.697778, 8.530559, 14.421093], [1.455522, 6.172471, 14.421093], [-1.410593, 3.227793, 13.262418], [3.563893, 5.585881, 13.262418], [0.733114, 7.253265, 12.284213], [-2.860058, 4.895177, 12.284213], [2.850842, 6.611504, 11.176826], [-0.697543, 4.253416, 11.176826], [0.71072, 5.988789, 10.165005], [-2.837665, 3.630701, 10.165005], [2.873236, 5.347028, 9.057618], [-0.719936, 2.98894, 9.057618], [-3.550715, 4.656324, 8.079413], [1.423771, 7.014412, 8.079413], [-1.442344, 4.069734, 6.920738], [-0.6846, 1.711646, 6.920738], [1.423455, 7.027392, 5.76726], [0.729844, 4.669304, 5.76726]]}}, {"cell": "(11-22) twin boundary with one In", "site": "in place of one Co, 0.2 Å from site 1, with like sites only 2.31 Å apart, 12 neighbours at 2.50–2.98 Å and the next at 3.32", "energy_from_the_grain_eV": -0.498, "dft_version": "0.2.0", "k_mesh": [5, 5, 2], "energy_eV": -410998.8685227323, "stress_GPa": [[-1.4177, -0.255, 0.0096], [-0.255, -2.2664, -0.0331], [0.0096, -0.0331, -3.5214]], "total_site_moment_bohr_magnetons": 150.53, "start_made_by": "relaxation in the learned potential PET-OMat", "start_angstrom": {"symbols": ["Co", "Co", "Co", "Co", "Co", "Co", "Co", "Co", "Co", "Co", "Co", "Co", "Co", "Co", "Co", "Co", "Co", "Co", "Co", "Co", "Co", "Co", "Co", "Co", "Co", "Co", "Co", "Co", "Co", "Co", "Co", "Co", "Co", "Co", "Co", "Co", "Co", "Co", "Co", "Co", "Co", "Co", "Co", "Co", "Co", "Co", "Co", "Co", "Co", "Co", "Co", "Co", "Co", "Co", "Co", "Co", "Co", "Co", "Co", "Co", "Co", "Co", "Co", "Co", "Co", "Co", "Co", "Co", "Co", "Co", "Co", "Co", "Co", "Co", "Co", "Co", "Co", "Co", "Co", "In"], "cell": [[4.280244, 4.716176, 0.0], [-4.280244, 4.716176, 0.0], [0.0, 0.786029, 21.322806]], "positions": [[0.73915, 2.516623, 16.56825], [1.429978, 4.875949, 16.567574], [-1.419218, 6.57999, 17.659451], [-0.689926, 8.938432, 17.657627], [-3.552458, 5.941326, 18.681077], [1.444623, 3.583982, 18.679761], [2.870042, 5.290389, 19.743433], [-0.695582, 7.649727, 19.743845], [0.734815, 4.63513, 20.776415], [-2.837313, 6.992347, 20.775772], [2.874196, 3.193129, 0.512052], [-0.697928, 5.549588, 0.511152], [0.731714, 2.534542, 1.539654], [-2.833787, 4.892871, 1.546933], [-1.402049, 6.601658, 2.609365], [3.580569, 4.244327, 2.613466], [0.72186, 1.247626, 3.634811], [1.463155, 3.561118, 3.596859], [-1.460119, 5.308507, 4.707397], [-0.735326, 7.666219, 4.762389], [3.567539, 5.555493, 15.589562], [-1.401588, 7.911633, 15.588426], [0.701024, 3.830408, 14.444989], [-2.818407, 6.186703, 14.441949], [-1.414334, 7.994786, 13.288889], [-0.707965, 5.636284, 13.287218], [0.728931, 2.578516, 12.326483], [1.421898, 4.94079, 12.324579], [-1.431491, 6.657152, 11.225983], [-0.693782, 9.024941, 11.217549], [0.703477, 1.329547, 10.1981], [1.449158, 3.664204, 10.240883], [-1.429754, 5.414699, 9.111242], [-0.720163, 7.756633, 9.118189], [0.709206, 4.709189, 8.294565], [1.405267, 2.380107, 8.09778], [2.947421, 4.060439, 7.000252], [-0.710676, 6.48598, 6.993906], [1.451932, 2.155766, 5.770588], [-3.583822, 4.640597, 5.742466], [0.738864, 7.233653, 16.568374], [-2.849757, 4.875445, 16.567522], [2.860825, 6.580306, 17.659631], [-0.68971, 4.222225, 17.657241], [0.727894, 5.942195, 18.68111], [1.445036, 8.300219, 18.680343], [-1.409234, 5.290387, 19.743149], [-0.695648, 2.932828, 19.743626], [0.733777, 9.353177, 20.774684], [1.442515, 6.99401, 20.777799], [-1.403813, 3.196578, 0.510623], [-0.698144, 0.83156, 0.51034], [0.731598, 7.254739, 1.544026], [1.44154, 4.894278, 1.545964], [-1.415234, 1.893475, 2.594454], [-0.692668, 4.248311, 2.618167], [0.725853, 6.013373, 3.604781], [-2.846694, 3.615238, 3.636667], [2.941406, 5.34476, 4.706899], [-0.746845, 2.897956, 4.700844], [-0.712911, 5.55564, 15.587691], [-1.401356, 3.195185, 15.587977], [0.700544, 8.548714, 14.442735], [1.460093, 6.190503, 14.443291], [-1.413311, 3.283569, 13.287401], [3.569185, 5.636746, 13.291214], [0.733604, 7.307889, 12.32361], [-2.857423, 4.942228, 12.310285], [2.84776, 6.664713, 11.217831], [-0.696735, 4.297776, 11.208], [0.711469, 6.054332, 10.233531], [-2.844354, 3.685344, 10.192579], [2.868073, 5.397774, 9.097404], [-0.747536, 3.021494, 9.092094], [-3.55166, 4.734342, 8.104398], [1.397637, 7.062011, 8.103036], [-1.53074, 4.120683, 6.998033], [-0.702325, 1.741767, 6.924754], [1.441807, 7.127385, 5.765687], [0.769406, 4.632117, 5.836349]]}, "relaxed_by_dft_angstrom": {"symbols": ["Co", "Co", "Co", "Co", "Co", "Co", "Co", "Co", "Co", "Co", "Co", "Co", "Co", "Co", "Co", "Co", "Co", "Co", "Co", "Co", "Co", "Co", "Co", "Co", "Co", "Co", "Co", "Co", "Co", "Co", "Co", "Co", "Co", "Co", "Co", "Co", "Co", "Co", "Co", "Co", "Co", "Co", "Co", "Co", "Co", "Co", "Co", "Co", "Co", "Co", "Co", "Co", "Co", "Co", "Co", "Co", "Co", "Co", "Co", "Co", "Co", "Co", "Co", "Co", "Co", "Co", "Co", "Co", "Co", "Co", "Co", "Co", "Co", "Co", "Co", "Co", "Co", "Co", "Co", "In"], "cell": [[4.280244, 4.716176, 0.0], [-4.280244, 4.716176, 0.0], [0.0, 0.786029, 21.322806]], "positions": [[0.752871, 2.423833, 16.583859], [1.428118, 4.773054, 16.578113], [-1.409466, 6.481775, 17.66508], [-0.695366, 8.820353, 17.654947], [-3.552252, 5.847804, 18.693146], [1.445174, 3.464543, 18.681078], [2.865717, 5.197021, 19.745493], [-0.69204, 7.530559, 19.736393], [0.728314, 4.55545, 20.785875], [-2.832797, 6.883528, 20.771333], [2.869075, 3.124847, 0.516083], [-0.69725, 5.445551, 0.494298], [0.730038, 2.474925, 1.545789], [-2.838291, 4.804073, 1.538766], [-1.405679, 6.5408, 2.602707], [3.572681, 4.162481, 2.609701], [0.731661, 1.175822, 3.617331], [1.443723, 3.475371, 3.60034], [-1.433713, 5.209017, 4.681751], [-0.756069, 7.566636, 4.720423], [3.537436, 5.380893, 15.579423], [-1.358867, 7.744854, 15.582677], [0.752358, 3.853432, 14.466341], [-2.849012, 6.206701, 14.452305], [-1.380963, 8.235991, 13.317843], [-0.72385, 5.877109, 13.3171], [0.747989, 2.760636, 12.314615], [1.406092, 5.117002, 12.319054], [-1.40476, 6.846753, 11.245462], [-0.708219, 9.217594, 11.230665], [0.698139, 1.515396, 10.191623], [1.449521, 3.817801, 10.24939], [-1.443029, 5.580682, 9.153617], [-0.718091, 7.901863, 9.155217], [0.661669, 4.927927, 8.36496], [1.408312, 2.598081, 8.097669], [3.113671, 4.040126, 6.990546], [-0.770413, 6.444587, 6.967929], [1.429926, 2.026712, 5.792226], [-3.586146, 4.556539, 5.697206], [0.750728, 7.143986, 16.589189], [-2.853501, 4.771328, 16.581609], [2.871117, 6.483053, 17.663928], [-0.694009, 4.10235, 17.651884], [0.728498, 5.847079, 18.695606], [1.446232, 8.179957, 18.683327], [-1.413904, 5.195878, 19.743422], [-0.691272, 2.812919, 19.735812], [0.727763, 9.272327, 20.782208], [1.447038, 6.882969, 20.772465], [-1.415301, 3.117675, 0.512765], [-0.695451, 0.727917, 0.500093], [0.719594, 7.185458, 1.544997], [1.442264, 4.810539, 1.53903], [-1.411984, 1.83272, 2.596924], [-0.6958, 4.160151, 2.586709], [0.731795, 5.925407, 3.637205], [-2.860442, 3.515192, 3.603428], [2.929896, 5.287234, 4.714321], [-0.737915, 2.837225, 4.674438], [-0.743848, 5.377628, 15.577904], [-1.362543, 3.02864, 15.582796], [0.747396, 8.581277, 14.458675], [1.416486, 6.225459, 14.457848], [-1.372779, 3.543492, 13.318206], [3.538888, 5.890296, 13.325727], [0.767388, 7.510176, 12.310411], [-2.871855, 5.13853, 12.282741], [2.876627, 6.857162, 11.212061], [-0.711612, 4.473748, 11.186606], [0.740475, 6.240097, 10.257862], [-2.858181, 3.861749, 10.174295], [2.874463, 5.522769, 9.080242], [-0.773623, 3.13635, 9.050282], [-3.502138, 5.004066, 8.050938], [1.326299, 7.23983, 8.080134], [-1.5487, 4.157645, 6.976069], [-0.777147, 1.777568, 6.921988], [1.422949, 7.050041, 5.737854], [0.792957, 4.516263, 5.90465]]}}, {"cell": "(11-22) twin boundary with one In", "site": "in place of one Co, 0.1 Å from site 3, with like sites only 2.48 Å apart, 12 neighbours at 2.58–2.66 Å and the next at 3.39", "energy_from_the_grain_eV": -0.495, "dft_version": "0.2.0", "k_mesh": [5, 5, 2], "energy_eV": -410998.9269953376, "stress_GPa": [[-1.2656, -0.2387, -0.0113], [-0.2387, -1.7567, -0.011], [-0.0113, -0.011, -2.4528]], "total_site_moment_bohr_magnetons": 149.62, "start_made_by": "relaxation in the learned potential PET-OMat", "start_angstrom": {"symbols": ["Co", "Co", "Co", "Co", "Co", "Co", "Co", "Co", "Co", "Co", "Co", "Co", "Co", "Co", "Co", "Co", "Co", "Co", "Co", "Co", "Co", "Co", "Co", "Co", "Co", "Co", "Co", "Co", "Co", "Co", "Co", "Co", "Co", "Co", "Co", "Co", "Co", "Co", "Co", "Co", "Co", "Co", "Co", "Co", "Co", "Co", "Co", "Co", "Co", "Co", "Co", "Co", "Co", "Co", "Co", "Co", "Co", "Co", "Co", "Co", "Co", "Co", "Co", "In", "Co", "Co", "Co", "Co", "Co", "Co", "Co", "Co", "Co", "Co", "Co", "Co", "Co", "Co", "Co", "Co"], "cell": [[4.280244, 4.716176, 0.0], [-4.280244, 4.716176, 0.0], [0.0, 0.786029, 21.322806]], "positions": [[0.757381, 2.533019, 16.609345], [1.427028, 4.848331, 16.673654], [-1.422605, 6.602212, 17.69916], [-0.701482, 8.960027, 17.706659], [-3.561059, 5.965158, 18.729242], [1.436662, 3.601697, 18.738255], [2.860784, 5.319667, 19.792509], [-0.705519, 7.675331, 19.793935], [0.722084, 4.659738, 20.831669], [-2.849271, 7.016257, 20.834345], [2.862377, 3.22326, 0.562906], [-0.708865, 5.581522, 0.564221], [0.719146, 2.569472, 1.600928], [-2.846468, 4.927386, 1.600108], [-1.42221, 6.637252, 2.663259], [3.574716, 4.279463, 2.662404], [0.710644, 1.282662, 3.688198], [1.442384, 3.641715, 3.687647], [-1.408419, 5.353505, 4.778489], [-0.718225, 7.712412, 4.777581], [3.665278, 5.557295, 15.636142], [-1.392382, 7.945264, 15.58959], [0.635545, 3.667182, 14.426352], [-2.79412, 6.171749, 14.42492], [-1.393415, 7.966691, 13.25903], [-0.776445, 5.574664, 13.221203], [0.757225, 2.54762, 12.247692], [1.427909, 4.861952, 12.183216], [-1.425132, 6.622373, 11.146733], [-0.697846, 8.979197, 11.139149], [0.709574, 1.282823, 10.136457], [1.446046, 3.634625, 10.126031], [-1.405987, 5.359749, 9.033539], [-0.717653, 7.715603, 9.032308], [0.728007, 4.662498, 8.059222], [1.424424, 2.302904, 8.055634], [2.835791, 4.073107, 6.908652], [-0.682557, 6.431162, 6.906608], [1.42534, 2.308574, 5.756977], [-3.551574, 4.666063, 5.759692], [0.709156, 7.288589, 16.660304], [-2.845416, 4.889251, 16.614659], [2.858342, 6.598855, 17.683267], [-0.690889, 4.237695, 17.71137], [0.722984, 5.967885, 18.736869], [1.439249, 8.323506, 18.738039], [-1.418163, 5.319847, 19.792835], [-0.708397, 2.954697, 19.79112], [0.72242, 9.378216, 20.830777], [1.430782, 7.01939, 20.834046], [-1.41758, 3.223372, 0.562958], [-0.709365, 0.865412, 0.564022], [0.71906, 7.286003, 1.600979], [1.433867, 4.927053, 1.600356], [-1.422334, 1.921162, 2.663208], [-0.705476, 4.27936, 2.662698], [0.710653, 5.998932, 3.687585], [-2.838105, 3.642028, 3.687572], [2.87231, 5.353068, 4.778508], [-0.718237, 2.996519, 4.777736], [-0.780762, 5.55177, 15.624944], [-1.379911, 3.254253, 15.636348], [0.731973, 8.616396, 14.425369], [1.471992, 6.112518, 14.427171], [-1.381903, 3.277785, 13.211601], [3.665712, 5.58018, 13.211502], [0.709522, 7.302805, 12.197181], [-2.844905, 4.903799, 12.241293], [2.85536, 6.618773, 11.163717], [-0.688288, 4.257217, 11.134016], [0.714007, 6.001327, 10.128317], [-2.831321, 3.64075, 10.12581], [2.872224, 5.359807, 9.034305], [-0.720255, 2.994332, 9.034848], [-3.552006, 4.666518, 8.060549], [1.423095, 7.022516, 8.055015], [-1.444414, 4.073308, 6.908784], [-0.683282, 1.714772, 6.906985], [1.425831, 7.024489, 5.755753], [0.728403, 4.666946, 5.758941]]}, "relaxed_by_dft_angstrom": {"symbols": ["Co", "Co", "Co", "Co", "Co", "Co", "Co", "Co", "Co", "Co", "Co", "Co", "Co", "Co", "Co", "Co", "Co", "Co", "Co", "Co", "Co", "Co", "Co", "Co", "Co", "Co", "Co", "Co", "Co", "Co", "Co", "Co", "Co", "Co", "Co", "Co", "Co", "Co", "Co", "Co", "Co", "Co", "Co", "Co", "Co", "Co", "Co", "Co", "Co", "Co", "Co", "Co", "Co", "Co", "Co", "Co", "Co", "Co", "Co", "Co", "Co", "Co", "Co", "In", "Co", "Co", "Co", "Co", "Co", "Co", "Co", "Co", "Co", "Co", "Co", "Co", "Co", "Co", "Co", "Co"], "cell": [[4.280244, 4.716176, 0.0], [-4.280244, 4.716176, 0.0], [0.0, 0.786029, 21.322806]], "positions": [[0.755295, 2.53592, 16.629316], [1.435678, 4.843372, 16.6859], [-1.415453, 6.597855, 17.701499], [-0.700901, 8.949084, 17.716456], [-3.560969, 5.958025, 18.732264], [1.440604, 3.582854, 18.750659], [2.859642, 5.316234, 19.800933], [-0.705731, 7.659708, 19.79834], [0.718709, 4.659619, 20.836731], [-2.849877, 7.008271, 20.840902], [2.856061, 3.222843, 0.566264], [-0.708528, 5.580648, 0.570539], [0.712673, 2.572302, 1.603142], [-2.846365, 4.927247, 1.602967], [-1.430931, 6.638994, 2.663989], [3.575525, 4.277212, 2.6613], [0.701321, 1.293455, 3.688904], [1.441747, 3.651763, 3.689058], [-1.415977, 5.365578, 4.779277], [-0.721089, 7.723341, 4.778758], [3.687619, 5.551337, 15.631546], [-1.385169, 7.952122, 15.595336], [0.647356, 3.633978, 14.430249], [-2.74914, 6.17182, 14.429165], [-1.390109, 7.995223, 13.256252], [-0.749981, 5.56057, 13.210647], [0.756948, 2.562141, 12.230855], [1.433783, 4.869968, 12.167672], [-1.420198, 6.624301, 11.139698], [-0.699545, 8.972926, 11.128147], [0.707695, 1.281547, 10.136928], [1.448134, 3.624309, 10.110883], [-1.40677, 5.356302, 9.02593], [-0.724602, 7.7072, 9.021654], [0.724988, 4.653708, 8.053717], [1.420053, 2.283632, 8.050071], [2.827182, 4.082121, 6.903322], [-0.683385, 6.441685, 6.900345], [1.422011, 2.323458, 5.749642], [-3.558229, 4.679594, 5.757266], [0.70332, 7.297158, 16.676569], [-2.848215, 4.895504, 16.636836], [2.858339, 6.596796, 17.693854], [-0.700098, 4.222771, 17.726705], [0.722626, 5.952073, 18.743603], [1.437643, 8.303408, 18.742724], [-1.42045, 5.315387, 19.798527], [-0.705989, 2.94251, 19.799722], [0.71638, 9.378361, 20.83692], [1.430734, 7.012268, 20.838488], [-1.42278, 3.225364, 0.566246], [-0.709966, 0.862103, 0.56979], [0.713521, 7.290722, 1.602508], [1.433112, 4.92681, 1.60063], [-1.431621, 1.923158, 2.663343], [-0.704916, 4.276982, 2.662442], [0.701972, 6.01004, 3.68769], [-2.839074, 3.65221, 3.690163], [2.866241, 5.363658, 4.778159], [-0.722211, 3.007811, 4.78035], [-0.751297, 5.514737, 15.626651], [-1.39612, 3.248683, 15.634456], [0.78135, 8.640915, 14.427786], [1.467731, 6.12486, 14.42704], [-1.395393, 3.287987, 13.222414], [3.692556, 5.587565, 13.216751], [0.701248, 7.324941, 12.185234], [-2.84731, 4.919097, 12.220627], [2.853324, 6.621868, 11.155714], [-0.697684, 4.244989, 11.118096], [0.711184, 5.992953, 10.122149], [-2.834041, 3.628354, 10.119663], [2.869429, 5.361308, 9.025073], [-0.720453, 2.988749, 9.020391], [-3.561536, 4.660109, 8.060789], [1.419646, 7.012459, 8.052959], [-1.453834, 4.085352, 6.905118], [-0.687407, 1.722688, 6.900908], [1.422861, 7.03585, 5.750095], [0.720149, 4.681463, 5.751312]]}}, {"cell": "(11-22) twin boundary with one In", "site": "in place of one Co, 0.1 Å from site 2, with like sites only 2.46 Å apart, 12 neighbours at 2.54–2.62 Å and the next at 3.44", "energy_from_the_grain_eV": -0.11, "dft_version": "0.2.0", "k_mesh": [5, 5, 2], "energy_eV": -410998.53315952816, "stress_GPa": [[-1.0893, -0.0173, 0.0075], [-0.0173, -2.0054, -0.3115], [0.0075, -0.3115, -2.6316]], "total_site_moment_bohr_magnetons": 149.67, "start_made_by": "relaxation in the learned potential PET-OMat", "start_angstrom": {"symbols": ["Co", "Co", "Co", "Co", "Co", "Co", "Co", "Co", "Co", "Co", "Co", "Co", "Co", "Co", "Co", "Co", "Co", "Co", "Co", "Co", "Co", "Co", "Co", "Co", "Co", "Co", "Co", "Co", "Co", "Co", "Co", "Co", "Co", "Co", "Co", "Co", "Co", "Co", "Co", "Co", "Co", "Co", "Co", "Co", "Co", "Co", "Co", "Co", "Co", "Co", "Co", "Co", "Co", "Co", "Co", "Co", "Co", "Co", "Co", "Co", "Co", "Co", "Co", "Co", "Co", "Co", "Co", "Co", "Co", "Co", "Co", "Co", "In", "Co", "Co", "Co", "Co", "Co", "Co", "Co"], "cell": [[4.280244, 4.716176, 0.0], [-4.280244, 4.716176, 0.0], [0.0, 0.786029, 21.322806]], "positions": [[0.736599, 2.51355, 16.587343], [1.425952, 4.874373, 16.586436], [-1.421717, 6.575831, 17.678951], [-0.692321, 8.936192, 17.679677], [-3.55488, 5.940014, 18.701954], [1.442136, 3.582533, 18.700288], [2.867609, 5.289489, 19.765687], [-0.698593, 7.648357, 19.76359], [0.731053, 4.633729, 20.800118], [-2.840288, 6.993178, 20.799245], [2.872769, 3.194814, 0.532972], [-0.699557, 5.553314, 0.530943], [0.730628, 2.540291, 1.569792], [-2.837042, 4.898015, 1.568349], [-1.410985, 6.605287, 2.628696], [3.586389, 4.248908, 2.62939], [0.72417, 1.249923, 3.659341], [1.456181, 3.606273, 3.660362], [-1.394557, 5.325397, 4.743875], [-0.704617, 7.676733, 4.73724], [3.565267, 5.549831, 15.61126], [-1.405109, 7.909066, 15.614007], [0.703323, 3.831924, 14.460237], [-2.822998, 6.181263, 14.460544], [-1.416913, 7.98432, 13.317013], [-0.705879, 5.637888, 13.298386], [0.728275, 2.582686, 12.345196], [1.419876, 4.939403, 12.315666], [-1.4368, 6.664036, 11.223772], [-0.682756, 8.97421, 11.288263], [0.764789, 1.337423, 10.233976], [1.383206, 3.629196, 10.240856], [-1.426783, 5.408485, 9.084328], [-0.713323, 7.664148, 9.079613], [0.633039, 4.707845, 8.031089], [1.406819, 2.407117, 8.082685], [2.874267, 4.024885, 6.814323], [-0.716648, 6.423021, 6.893714], [1.437977, 2.269144, 5.737788], [-3.537559, 4.617547, 5.716914], [0.735601, 7.228682, 16.586163], [-2.852308, 4.871026, 16.586385], [2.857898, 6.577187, 17.681277], [-0.692263, 4.220301, 17.676622], [0.72501, 5.939794, 18.702364], [1.442002, 8.29857, 18.700446], [-1.412764, 5.289268, 19.764506], [-0.698326, 2.932707, 19.763622], [0.731382, 9.350034, 20.800113], [1.439822, 6.992876, 20.798967], [-1.40863, 3.194477, 0.532861], [-0.698751, 0.837879, 0.531261], [0.72953, 7.253764, 1.569275], [1.445925, 4.897188, 1.566915], [-1.409668, 1.889792, 2.628182], [-0.692985, 4.252214, 2.623993], [0.72398, 5.959195, 3.65569], [-2.824693, 3.605015, 3.654184], [2.885341, 5.325724, 4.742145], [-0.709809, 2.974488, 4.732583], [-0.717345, 5.550624, 15.601126], [-1.403423, 3.187613, 15.611587], [0.69751, 8.542608, 14.460032], [1.460552, 6.185042, 14.455201], [-1.410669, 3.292772, 13.312085], [3.566149, 5.633128, 13.311288], [0.739272, 7.297867, 12.332643], [-2.860468, 4.93677, 12.327773], [2.849735, 6.707939, 11.283177], [-0.71466, 4.311448, 11.217814], [0.649886, 6.059015, 10.224075], [-2.858557, 3.685942, 10.186236], [2.866348, 5.39964, 9.033215], [-0.732353, 3.135521, 9.062408], [-3.433267, 4.760568, 8.007552], [1.322289, 7.184392, 8.005088], [-1.431852, 4.071411, 6.884301], [-0.627942, 1.769958, 6.804983], [1.433389, 6.973124, 5.730887], [0.741169, 4.627084, 5.742123]]}, "relaxed_by_dft_angstrom": {"symbols": ["Co", "Co", "Co", "Co", "Co", "Co", "Co", "Co", "Co", "Co", "Co", "Co", "Co", "Co", "Co", "Co", "Co", "Co", "Co", "Co", "Co", "Co", "Co", "Co", "Co", "Co", "Co", "Co", "Co", "Co", "Co", "Co", "Co", "Co", "Co", "Co", "Co", "Co", "Co", "Co", "Co", "Co", "Co", "Co", "Co", "Co", "Co", "Co", "Co", "Co", "Co", "Co", "Co", "Co", "Co", "Co", "Co", "Co", "Co", "Co", "Co", "Co", "Co", "Co", "Co", "Co", "Co", "Co", "Co", "Co", "Co", "Co", "In", "Co", "Co", "Co", "Co", "Co", "Co", "Co"], "cell": [[4.280244, 4.716176, 0.0], [-4.280244, 4.716176, 0.0], [0.0, 0.786029, 21.322806]], "positions": [[0.737464, 2.499875, 16.587875], [1.429192, 4.861227, 16.587471], [-1.423068, 6.565318, 17.67883], [-0.688523, 8.926106, 17.679521], [-3.556474, 5.936551, 18.703589], [1.445794, 3.578357, 18.701961], [2.865818, 5.283894, 19.764395], [-0.695885, 7.642695, 19.762674], [0.728772, 4.629929, 20.796162], [-2.838163, 6.990419, 20.797239], [2.870357, 3.195466, 0.529147], [-0.697231, 5.554257, 0.52659], [0.727684, 2.543849, 1.565223], [-2.837779, 4.902905, 1.563828], [-1.413326, 6.605696, 2.619487], [3.588885, 4.247839, 2.622851], [0.725883, 1.256321, 3.656416], [1.456838, 3.610208, 3.652191], [-1.397446, 5.328923, 4.740794], [-0.703359, 7.675699, 4.72875], [3.566368, 5.529873, 15.615503], [-1.400429, 7.886573, 15.620277], [0.705367, 3.8253, 14.47358], [-2.819291, 6.174311, 14.474267], [-1.414902, 8.012022, 13.319451], [-0.705544, 5.650632, 13.307908], [0.740935, 2.604583, 12.358937], [1.414204, 4.95331, 12.324952], [-1.430473, 6.661522, 11.250695], [-0.693319, 8.986558, 11.281502], [0.77191, 1.35179, 10.239938], [1.38564, 3.63131, 10.252332], [-1.424504, 5.416917, 9.088214], [-0.729731, 7.667207, 9.098064], [0.635473, 4.72735, 8.02671], [1.390945, 2.420323, 8.090762], [2.898184, 4.013617, 6.823008], [-0.729387, 6.405428, 6.892578], [1.433753, 2.272036, 5.738679], [-3.530612, 4.604065, 5.706089], [0.736256, 7.215233, 16.587547], [-2.850594, 4.85738, 16.589418], [2.8568, 6.567379, 17.680105], [-0.687977, 4.210124, 17.677437], [0.72321, 5.935584, 18.703869], [1.445645, 8.293876, 18.70189], [-1.414866, 5.283733, 19.764212], [-0.695425, 2.927322, 19.76301], [0.729561, 9.347195, 20.796956], [1.442385, 6.989533, 20.794534], [-1.411675, 3.196303, 0.530353], [-0.697436, 0.839153, 0.527628], [0.727773, 7.255553, 1.55997], [1.446663, 4.898423, 1.558576], [-1.412679, 1.885177, 2.624087], [-0.693058, 4.252178, 2.617317], [0.723127, 5.956833, 3.641021], [-2.830036, 3.604244, 3.640087], [2.885633, 5.328953, 4.736817], [-0.718082, 2.975658, 4.716262], [-0.7138, 5.527756, 15.609026], [-1.403377, 3.167938, 15.617043], [0.701391, 8.538655, 14.467714], [1.464884, 6.179038, 14.461698], [-1.409026, 3.314919, 13.318508], [3.570905, 5.650693, 13.316131], [0.72986, 7.320823, 12.332291], [-2.856265, 4.94693, 12.334169], [2.857141, 6.712952, 11.293083], [-0.717129, 4.319317, 11.221451], [0.644914, 6.072086, 10.215498], [-2.858116, 3.682061, 10.199511], [2.861834, 5.404196, 9.04289], [-0.735353, 3.137405, 9.058835], [-3.439802, 4.765717, 8.009344], [1.322699, 7.20843, 7.991519], [-1.41907, 4.077317, 6.872149], [-0.634347, 1.783699, 6.798019], [1.417488, 6.955851, 5.716297], [0.74298, 4.616406, 5.730318]]}}, {"cell": "clean (10-13) twin boundary", "dft_version": "0.2.0", "k_mesh": [5, 4, 2], "energy_eV": -492624.10364061885, "stress_GPa": [[1.2645, -0.041, 0.0491], [-0.041, -0.2056, 0.6245], [0.0491, 0.6245, -1.3736]], "total_site_moment_bohr_magnetons": 182.85, "start_made_by": "relaxation in the learned potential PET-OMat", "start_angstrom": {"symbols": ["Co", "Co", "Co", "Co", "Co", "Co", "Co", "Co", "Co", "Co", "Co", "Co", "Co", "Co", "Co", "Co", "Co", "Co", "Co", "Co", "Co", "Co", "Co", "Co", "Co", "Co", "Co", "Co", "Co", "Co", "Co", "Co", "Co", "Co", "Co", "Co", "Co", "Co", "Co", "Co", "Co", "Co", "Co", "Co", "Co", "Co", "Co", "Co", "Co", "Co", "Co", "Co", "Co", "Co", "Co", "Co", "Co", "Co", "Co", "Co", "Co", "Co", "Co", "Co", "Co", "Co", "Co", "Co", "Co", "Co", "Co", "Co", "Co", "Co", "Co", "Co", "Co", "Co", "Co", "Co", "Co", "Co", "Co", "Co", "Co", "Co", "Co", "Co", "Co", "Co", "Co", "Co", "Co", "Co", "Co", "Co"], "cell": [[7.4136, -0.0, -0.0], [-1.2356, 7.573413, -0.0], [-1.215007, 3.408036, 18.323157]], "positions": [[-0.071308, 6.622977, 14.481164], [2.400143, 10.134631, 14.23582], [1.165683, 8.470798, 15.61734], [-0.070311, 4.372035, 15.399248], [2.402095, 10.296046, 16.721732], [1.16606, 6.199172, 16.549107], [-0.068477, 4.54036, 17.865821], [-0.068237, 8.03134, 17.679883], [2.383431, 2.960263, 0.669732], [2.383671, 6.451243, 0.483794], [1.149134, 4.792431, 1.800508], [-0.086902, 0.695556, 1.627882], [2.385504, 6.619567, 2.950367], [1.149511, 2.520805, 2.732275], [-0.084949, 0.856972, 4.113794], [2.386501, 4.368625, 3.86845], [3.635179, 8.303129, 13.210129], [1.162331, 4.779273, 13.293184], [-0.075213, 2.949952, 12.064503], [-0.074289, 6.498415, 12.054003], [1.15883, 4.775444, 10.830948], [1.159183, 8.288173, 10.879035], [2.392717, 6.615387, 9.615849], [1.15929, 2.550564, 9.904503], [1.155904, 8.441039, 8.445111], [-0.077523, 4.376215, 8.733765], [1.156011, 2.70343, 7.470579], [1.156364, 6.216159, 7.518666], [2.389483, 4.493188, 6.295611], [2.390407, 8.041651, 6.285111], [1.152863, 6.21233, 5.05643], [1.151215, 2.688474, 5.139485], [2.399892, 6.622977, 14.481164], [4.871343, 10.134631, 14.23582], [3.636883, 8.470798, 15.61734], [2.400889, 4.372035, 15.399248], [4.873295, 10.296046, 16.721732], [3.63726, 6.199172, 16.549107], [2.402723, 4.54036, 17.865821], [2.402963, 8.03134, 17.679883], [4.854631, 2.960263, 0.669732], [4.854871, 6.451243, 0.483794], [3.620334, 4.792431, 1.800508], [2.384298, 0.695556, 1.627882], [4.856704, 6.619567, 2.950367], [3.620711, 2.520805, 2.732275], [2.386251, 0.856972, 4.113794], [4.857701, 4.368625, 3.86845], [-1.307221, 8.303129, 13.210129], [3.633531, 4.779273, 13.293184], [2.395987, 2.949952, 12.064503], [2.396911, 6.498415, 12.054003], [3.63003, 4.775444, 10.830948], [3.630383, 8.288173, 10.879035], [4.863917, 6.615387, 9.615849], [3.63049, 2.550564, 9.904503], [3.627104, 8.441039, 8.445111], [2.393677, 4.376215, 8.733765], [3.627211, 2.70343, 7.470579], [3.627564, 6.216159, 7.518666], [4.860683, 4.493188, 6.295611], [4.861607, 8.041651, 6.285111], [3.624063, 6.21233, 5.05643], [3.622415, 2.688474, 5.139485], [4.871092, 6.622977, 14.481164], [-0.071057, 10.134631, 14.23582], [-1.305517, 8.470798, 15.61734], [4.872089, 4.372035, 15.399248], [-0.069105, 10.296046, 16.721732], [-1.30514, 6.199172, 16.549107], [4.873923, 4.54036, 17.865821], [4.874163, 8.03134, 17.679883], [-0.087769, 2.960263, 0.669732], [-0.087529, 6.451243, 0.483794], [6.091534, 4.792431, 1.800508], [4.855498, 0.695556, 1.627882], [-0.085696, 6.619567, 2.950367], [6.091911, 2.520805, 2.732275], [4.857451, 0.856972, 4.113794], [-0.084699, 4.368625, 3.86845], [1.163979, 8.303129, 13.210129], [6.104731, 4.779273, 13.293184], [4.867187, 2.949952, 12.064503], [4.868111, 6.498415, 12.054003], [6.10123, 4.775444, 10.830948], [-1.312017, 8.288173, 10.879035], [-0.078483, 6.615387, 9.615849], [6.10169, 2.550564, 9.904503], [-1.315296, 8.441039, 8.445111], [4.864877, 4.376215, 8.733765], [6.098411, 2.70343, 7.470579], [6.098764, 6.216159, 7.518666], [-0.081717, 4.493188, 6.295611], [-0.080793, 8.041651, 6.285111], [6.095263, 6.21233, 5.05643], [6.093615, 2.688474, 5.139485]]}, "relaxed_by_dft_angstrom": {"symbols": ["Co", "Co", "Co", "Co", "Co", "Co", "Co", "Co", "Co", "Co", "Co", "Co", "Co", "Co", "Co", "Co", "Co", "Co", "Co", "Co", "Co", "Co", "Co", "Co", "Co", "Co", "Co", "Co", "Co", "Co", "Co", "Co", "Co", "Co", "Co", "Co", "Co", "Co", "Co", "Co", "Co", "Co", "Co", "Co", "Co", "Co", "Co", "Co", "Co", "Co", "Co", "Co", "Co", "Co", "Co", "Co", "Co", "Co", "Co", "Co", "Co", "Co", "Co", "Co", "Co", "Co", "Co", "Co", "Co", "Co", "Co", "Co", "Co", "Co", "Co", "Co", "Co", "Co", "Co", "Co", "Co", "Co", "Co", "Co", "Co", "Co", "Co", "Co", "Co", "Co", "Co", "Co", "Co", "Co", "Co", "Co"], "cell": [[7.4136, 0.0, 0.0], [-1.2356, 7.573413, 0.0], [-1.215007, 3.408036, 18.323157]], "positions": [[-0.06932, 6.64885, 14.47396], [2.400984, 10.188951, 14.239893], [1.166637, 8.493924, 15.610114], [-0.069882, 4.396785, 15.414468], [2.402877, 10.306472, 16.720107], [1.166482, 6.215333, 16.553379], [-0.067511, 4.54457, 17.866509], [-0.068581, 8.035026, 17.674411], [2.383775, 2.956576, 0.675203], [2.382705, 6.447033, 0.483105], [1.148712, 4.776269, 1.796236], [-0.087683, 0.68513, 1.629508], [2.385076, 6.594818, 2.935146], [1.148557, 2.497679, 2.739501], [-0.08579, 0.802652, 4.109722], [2.384514, 4.342753, 3.875654], [3.637808, 8.35349, 13.205769], [1.164238, 4.825351, 13.292336], [-0.073833, 2.960245, 12.063854], [-0.073758, 6.544958, 12.053278], [1.159217, 4.806254, 10.841246], [1.15712, 8.32475, 10.874947], [2.392562, 6.612077, 9.636264], [1.158405, 2.586865, 9.895426], [1.156789, 8.404738, 8.454189], [-0.077368, 4.379525, 8.713351], [1.158074, 2.666853, 7.474667], [1.155977, 6.185349, 7.508368], [2.388952, 4.446644, 6.296336], [2.389027, 8.031358, 6.285761], [1.150956, 6.166251, 5.057279], [1.148586, 2.638112, 5.143846], [2.40188, 6.64885, 14.47396], [4.872184, 10.188951, 14.239893], [3.637837, 8.493924, 15.610114], [2.401318, 4.396785, 15.414468], [4.874077, 10.306472, 16.720107], [3.637682, 6.215333, 16.553379], [2.403689, 4.54457, 17.866509], [2.402619, 8.035026, 17.674411], [4.854975, 2.956576, 0.675203], [4.853905, 6.447033, 0.483105], [3.619912, 4.776269, 1.796236], [2.383517, 0.68513, 1.629508], [4.856276, 6.594818, 2.935146], [3.619757, 2.497679, 2.739501], [2.38541, 0.802652, 4.109722], [4.855714, 4.342753, 3.875654], [-1.304592, 8.35349, 13.205769], [3.635438, 4.825351, 13.292336], [2.397367, 2.960245, 12.063854], [2.397442, 6.544958, 12.053278], [3.630417, 4.806254, 10.841246], [3.62832, 8.32475, 10.874947], [4.863762, 6.612077, 9.636264], [3.629605, 2.586865, 9.895426], [3.627989, 8.404738, 8.454189], [2.393832, 4.379525, 8.713351], [3.629274, 2.666853, 7.474667], [3.627177, 6.185349, 7.508368], [4.860152, 4.446644, 6.296336], [4.860227, 8.031358, 6.285761], [3.622156, 6.166251, 5.057279], [3.619786, 2.638112, 5.143846], [4.87308, 6.64885, 14.47396], [-0.070216, 10.188951, 14.239893], [-1.304563, 8.493924, 15.610114], [4.872518, 4.396785, 15.414468], [-0.068323, 10.306472, 16.720107], [-1.304718, 6.215333, 16.553379], [4.874889, 4.54457, 17.866509], [4.873819, 8.035026, 17.674411], [-0.087425, 2.956576, 0.675203], [-0.088495, 6.447033, 0.483105], [6.091112, 4.776269, 1.796236], [4.854717, 0.68513, 1.629508], [-0.086124, 6.594818, 2.935146], [6.090957, 2.497679, 2.739501], [4.85661, 0.802652, 4.109722], [-0.086686, 4.342753, 3.875654], [1.166608, 8.35349, 13.205769], [6.106638, 4.825351, 13.292336], [4.868567, 2.960245, 12.063854], [4.868642, 6.544958, 12.053278], [6.101617, 4.806254, 10.841246], [-1.31408, 8.32475, 10.874947], [-0.078638, 6.612077, 9.636264], [6.100805, 2.586865, 9.895426], [-1.314411, 8.404738, 8.454189], [4.865032, 4.379525, 8.713351], [6.100474, 2.666853, 7.474667], [6.098377, 6.185349, 7.508368], [-0.082248, 4.446644, 6.296336], [-0.082173, 8.031358, 6.285761], [6.093356, 6.166251, 5.057279], [6.090986, 2.638112, 5.143846]]}}, {"cell": "(10-13) twin boundary with one In", "site": "in place of one Co, 0.0 Å from site 4, with like sites only 2.47 Å apart, 12 neighbours at 2.57–2.65 Å and the next at 3.48", "energy_from_the_grain_eV": -0.638, "dft_version": "0.2.0", "k_mesh": [5, 4, 2], "energy_eV": -493103.63698435086, "stress_GPa": [[-1.2207, -0.0289, 0.042], [-0.0289, -1.5968, 0.7389], [0.042, 0.7389, -3.6686]], "total_site_moment_bohr_magnetons": 180.0, "start_made_by": "relaxation in the learned potential PET-OMat", "start_angstrom": {"symbols": ["Co", "Co", "Co", "Co", "Co", "Co", "Co", "Co", "Co", "Co", "Co", "Co", "Co", "Co", "Co", "Co", "Co", "Co", "Co", "Co", "Co", "Co", "Co", "Co", "Co", "Co", "Co", "Co", "Co", "In", "Co", "Co", "Co", "Co", "Co", "Co", "Co", "Co", "Co", "Co", "Co", "Co", "Co", "Co", "Co", "Co", "Co", "Co", "Co", "Co", "Co", "Co", "Co", "Co", "Co", "Co", "Co", "Co", "Co", "Co", "Co", "Co", "Co", "Co", "Co", "Co", "Co", "Co", "Co", "Co", "Co", "Co", "Co", "Co", "Co", "Co", "Co", "Co", "Co", "Co", "Co", "Co", "Co", "Co", "Co", "Co", "Co", "Co", "Co", "Co", "Co", "Co", "Co", "Co", "Co", "Co"], "cell": [[7.4136, 0.0, 0.0], [-1.2356, 7.573413, 0.0], [-1.215007, 3.408036, 18.323157]], "positions": [[-0.066053, 6.655933, 14.48515], [2.40409, 10.19605, 14.252468], [1.169053, 8.500693, 15.620136], [-0.06719, 4.402783, 15.420273], [2.404416, 10.312968, 16.721619], [1.168615, 6.220601, 16.55415], [-0.067442, 4.549465, 17.858658], [-0.067575, 8.039697, 17.670377], [2.382135, 2.962479, 0.663916], [2.383082, 6.450284, 0.473751], [1.146934, 4.782054, 1.781354], [-0.085275, 0.690008, 1.615977], [2.385138, 6.596245, 2.918771], [1.141708, 2.505814, 2.723471], [-0.084176, 0.792015, 4.096969], [2.372901, 4.349353, 3.85158], [3.643004, 8.358319, 13.234217], [1.166187, 4.832008, 13.307882], [-0.072345, 2.966025, 12.085781], [-0.073478, 6.549198, 12.075075], [1.158713, 4.814708, 10.864373], [1.151049, 8.331598, 10.915803], [2.39216, 6.62003, 9.659844], [1.150275, 2.59577, 9.919865], [1.127042, 8.441539, 8.566273], [-0.079379, 4.370965, 8.728802], [1.162578, 2.663423, 7.482008], [1.114105, 6.133713, 7.567438], [2.382175, 4.465547, 6.300735], [2.388814, 8.07325, 6.292825], [1.10903, 6.113167, 5.00629], [1.151685, 2.630826, 5.144156], [2.40561, 6.653467, 14.486832], [4.875531, 10.194865, 14.250971], [3.639539, 8.500398, 15.620163], [2.403532, 4.401983, 15.419653], [4.876202, 10.311739, 16.718594], [3.641005, 6.22008, 16.553936], [2.404932, 4.552367, 17.856878], [2.404458, 8.038429, 17.67197], [4.858258, 2.962452, 0.662573], [4.857361, 6.449162, 0.47125], [3.620061, 4.785322, 1.781202], [2.382484, 0.686596, 1.603713], [4.862614, 6.596888, 2.908915], [3.621753, 2.506498, 2.709812], [2.35761, 0.829131, 4.009779], [4.869196, 4.351913, 3.853571], [-1.299056, 8.360737, 13.216093], [3.637877, 4.832148, 13.307687], [2.396768, 2.969353, 12.084908], [2.397696, 6.549942, 12.073095], [3.630794, 4.819665, 10.864628], [3.625896, 8.332223, 10.91795], [4.86815, 6.617003, 9.669274], [3.629872, 2.597962, 9.932999], [3.657742, 8.441259, 8.564753], [2.383224, 4.387793, 8.746436], [3.627156, 2.76124, 7.544519], [3.666283, 6.129969, 7.567705], [4.872461, 4.434592, 6.299846], [4.95101, 8.014573, 6.289454], [3.660261, 6.109193, 5.006027], [3.615825, 2.739786, 5.078025], [4.877937, 6.655742, 14.485665], [-0.06732, 10.195056, 14.251125], [-1.302037, 8.500833, 15.613866], [4.874988, 4.402697, 15.420108], [-0.066659, 10.312482, 16.720337], [-1.301622, 6.221206, 16.552949], [4.878991, 4.549366, 17.858919], [4.876867, 8.038508, 17.66877], [-0.08597, 2.960148, 0.661941], [-0.088805, 6.449956, 0.471309], [6.09353, 4.775377, 1.779422], [4.856643, 0.686974, 1.602038], [-0.092256, 6.589273, 2.91171], [6.098215, 2.497757, 2.720018], [4.883, 0.828129, 4.010384], [-0.089471, 4.332196, 3.868165], [1.173217, 8.359092, 13.233209], [6.109403, 4.831537, 13.309048], [4.870546, 2.968759, 12.085918], [4.871648, 6.549595, 12.075219], [6.103332, 4.808242, 10.866261], [-1.314965, 8.329159, 10.891726], [-0.084602, 6.608088, 9.667867], [6.106992, 2.587459, 9.922489], [-1.311758, 8.394732, 8.470849], [4.879042, 4.388777, 8.742681], [6.10074, 2.656847, 7.484853], [6.10001, 6.165015, 7.530231], [-0.087054, 4.430614, 6.298872], [-0.17368, 8.02174, 6.286883], [6.094265, 6.14644, 5.043961], [6.087505, 2.623916, 5.140304]]}, "relaxed_by_dft_angstrom": {"symbols": ["Co", "Co", "Co", "Co", "Co", "Co", "Co", "Co", "Co", "Co", "Co", "Co", "Co", "Co", "Co", "Co", "Co", "Co", "Co", "Co", "Co", "Co", "Co", "Co", "Co", "Co", "Co", "Co", "Co", "In", "Co", "Co", "Co", "Co", "Co", "Co", "Co", "Co", "Co", "Co", "Co", "Co", "Co", "Co", "Co", "Co", "Co", "Co", "Co", "Co", "Co", "Co", "Co", "Co", "Co", "Co", "Co", "Co", "Co", "Co", "Co", "Co", "Co", "Co", "Co", "Co", "Co", "Co", "Co", "Co", "Co", "Co", "Co", "Co", "Co", "Co", "Co", "Co", "Co", "Co", "Co", "Co", "Co", "Co", "Co", "Co", "Co", "Co", "Co", "Co", "Co", "Co", "Co", "Co", "Co", "Co"], "cell": [[7.4136, 0.0, 0.0], [-1.2356, 7.573413, 0.0], [-1.215007, 3.408036, 18.323157]], "positions": [[-0.065571, 6.650989, 14.482502], [2.404799, 10.188996, 14.261293], [1.1693, 8.503324, 15.611845], [-0.06695, 4.399216, 15.423758], [2.405056, 10.314603, 16.715833], [1.16891, 6.214091, 16.560628], [-0.066252, 4.552936, 17.850538], [-0.067811, 8.035145, 17.675555], [2.381533, 2.970331, 0.653146], [2.383228, 6.444751, 0.477056], [1.149213, 4.788142, 1.773035], [-0.085497, 0.685869, 1.623633], [2.387315, 6.609117, 2.910333], [1.146055, 2.500196, 2.729045], [-0.083075, 0.813893, 4.06892], [2.376207, 4.343297, 3.857132], [3.642719, 8.346337, 13.24331], [1.165677, 4.818001, 13.297205], [-0.072285, 2.950967, 12.081738], [-0.074012, 6.537702, 12.077802], [1.158561, 4.803727, 10.869409], [1.149853, 8.318679, 10.917132], [2.392303, 6.631381, 9.665035], [1.152704, 2.584031, 9.909574], [1.130034, 8.459954, 8.568735], [-0.082987, 4.365125, 8.733203], [1.157148, 2.681834, 7.479919], [1.097315, 6.140601, 7.55976], [2.374539, 4.50112, 6.300183], [2.387177, 8.046284, 6.293105], [1.096785, 6.121156, 5.013173], [1.148868, 2.649585, 5.141141], [2.40589, 6.646312, 14.483813], [4.877255, 10.188479, 14.255815], [3.639648, 8.503525, 15.612016], [2.403719, 4.396539, 15.425277], [4.877268, 10.314842, 16.711375], [3.640553, 6.213492, 16.561187], [2.405655, 4.558428, 17.847428], [2.405157, 8.029307, 17.681396], [4.859979, 2.968499, 0.652867], [4.85846, 6.445444, 0.475632], [3.620944, 4.79157, 1.775991], [2.383203, 0.677281, 1.615139], [4.86379, 6.598264, 2.904339], [3.621942, 2.504554, 2.70833], [2.362745, 0.846738, 4.013417], [4.872765, 4.33942, 3.856241], [-1.29785, 8.348764, 13.225934], [3.639357, 4.816967, 13.295772], [2.395484, 2.957981, 12.086542], [2.396272, 6.533331, 12.07786], [3.628962, 4.812501, 10.869651], [3.623414, 8.31891, 10.92048], [4.864423, 6.615623, 9.669023], [3.626456, 2.59913, 9.940676], [3.651147, 8.457802, 8.568438], [2.383847, 4.38489, 8.74058], [3.622752, 2.768336, 7.538677], [3.679906, 6.137165, 7.556696], [4.887479, 4.454857, 6.298329], [4.953283, 8.020186, 6.292456], [3.673949, 6.116647, 5.016854], [3.616277, 2.756026, 5.081646], [4.877733, 6.64933, 14.483281], [-0.067855, 10.187748, 14.257238], [-1.301932, 8.501568, 15.606975], [4.874875, 4.398251, 15.42557], [-0.065804, 10.31461, 16.713453], [-1.301642, 6.214067, 16.562382], [4.878706, 4.552961, 17.85041], [4.878049, 8.035481, 17.672942], [-0.085007, 2.964674, 0.653036], [-0.087335, 6.448722, 0.473513], [6.094714, 4.786034, 1.766125], [4.857165, 0.675731, 1.613677], [-0.093234, 6.591432, 2.904533], [6.096806, 2.492943, 2.727261], [4.878311, 0.843848, 4.013238], [-0.089895, 4.325702, 3.863165], [1.17604, 8.348817, 13.240498], [6.111003, 4.819051, 13.299201], [4.87236, 2.955567, 12.088972], [4.872167, 6.537672, 12.079056], [6.101016, 4.803117, 10.874716], [-1.318342, 8.318034, 10.892499], [-0.086228, 6.608856, 9.6687], [6.100483, 2.577755, 9.913099], [-1.312368, 8.417475, 8.494168], [4.877067, 4.377811, 8.73994], [6.105513, 2.666052, 7.481722], [6.098829, 6.181148, 7.524715], [-0.094872, 4.446569, 6.295584], [-0.18009, 8.033955, 6.29294], [6.095546, 6.168727, 5.053352], [6.097981, 2.634071, 5.139787]]}}, {"cell": "(10-13) twin boundary with one In", "site": "in place of one Co, 0.1 Å from site 7, with like sites only 2.45 Å apart, 12 neighbours at 2.53–2.65 Å and the next at 3.41", "energy_from_the_grain_eV": -0.269, "dft_version": "0.2.0", "k_mesh": [5, 4, 2], "energy_eV": -493103.26969571185, "stress_GPa": [[-1.0011, -0.0237, 0.023], [-0.0237, -2.1676, 0.66], [0.023, 0.66, -3.6365]], "total_site_moment_bohr_magnetons": 180.1, "start_made_by": "relaxation in the learned potential PET-OMat", "start_angstrom": {"symbols": ["Co", "Co", "Co", "Co", "Co", "Co", "Co", "Co", "Co", "Co", "Co", "Co", "Co", "Co", "Co", "Co", "Co", "In", "Co", "Co", "Co", "Co", "Co", "Co", "Co", "Co", "Co", "Co", "Co", "Co", "Co", "Co", "Co", "Co", "Co", "Co", "Co", "Co", "Co", "Co", "Co", "Co", "Co", "Co", "Co", "Co", "Co", "Co", "Co", "Co", "Co", "Co", "Co", "Co", "Co", "Co", "Co", "Co", "Co", "Co", "Co", "Co", "Co", "Co", "Co", "Co", "Co", "Co", "Co", "Co", "Co", "Co", "Co", "Co", "Co", "Co", "Co", "Co", "Co", "Co", "Co", "Co", "Co", "Co", "Co", "Co", "Co", "Co", "Co", "Co", "Co", "Co", "Co", "Co", "Co", "Co"], "cell": [[7.4136, 0.0, 0.0], [-1.2356, 7.573413, 0.0], [-1.215007, 3.408036, 18.323157]], "positions": [[-0.104716, 6.7114, 14.529674], [2.399095, 10.20246, 14.247639], [1.181657, 8.491546, 15.646117], [-0.101838, 4.383419, 15.520374], [2.412032, 10.302219, 16.751951], [1.170603, 6.216347, 16.57127], [-0.066215, 4.549796, 17.905021], [-0.065836, 8.032011, 17.698132], [2.385763, 2.959993, 0.691245], [2.386319, 6.4468, 0.506986], [1.149045, 4.778403, 1.809467], [-0.088488, 0.686719, 1.648], [2.385773, 6.59576, 2.945146], [1.150016, 2.498527, 2.745592], [-0.086481, 0.804, 4.114216], [2.383663, 4.343915, 3.877758], [3.651075, 8.382052, 13.215204], [1.167654, 4.803767, 13.276343], [-0.111404, 2.865801, 11.987409], [-0.127551, 6.637088, 12.001032], [1.158985, 4.817898, 10.713756], [1.155007, 8.319713, 10.84567], [2.397307, 6.623429, 9.608885], [1.158279, 2.589472, 9.8582], [1.158439, 8.409662, 8.435542], [-0.086488, 4.383829, 8.684646], [1.159161, 2.669382, 7.454975], [1.156455, 6.188018, 7.493933], [2.388567, 4.450226, 6.284912], [2.389123, 8.03227, 6.279846], [1.150693, 6.168627, 5.054783], [1.145267, 2.639455, 5.137574], [2.449475, 6.711156, 14.525468], [4.880046, 10.214562, 14.253223], [3.64487, 8.514354, 15.626576], [2.44108, 4.382812, 15.520274], [4.870763, 10.310673, 16.758062], [3.647738, 6.228172, 16.586393], [2.408577, 4.55029, 17.903163], [2.407505, 8.034069, 17.70009], [4.857706, 2.960456, 0.697806], [4.854408, 6.449524, 0.509101], [3.620641, 4.777274, 1.810854], [2.385392, 0.683722, 1.649497], [4.856104, 6.595267, 2.946445], [3.619987, 2.49852, 2.748338], [2.384966, 0.804542, 4.114171], [4.854343, 4.343331, 3.882412], [-1.310905, 8.364058, 13.21243], [3.720745, 4.840511, 13.304754], [2.430634, 2.848394, 11.99458], [2.458478, 6.636143, 12.00179], [3.623882, 4.811043, 10.846953], [3.629655, 8.349003, 10.859692], [4.858836, 6.612757, 9.627318], [3.63443, 2.59742, 9.869385], [3.630758, 8.408487, 8.441892], [2.404279, 4.385263, 8.685073], [3.634405, 2.668572, 7.462779], [3.629397, 6.190542, 7.495992], [4.859255, 4.448976, 6.294828], [4.858927, 8.03397, 6.278854], [3.622123, 6.167245, 5.056402], [3.615931, 2.63915, 5.142619], [4.874751, 6.664754, 14.494779], [-0.06422, 10.079974, 14.350728], [-1.317952, 8.490821, 15.644111], [4.874537, 4.403725, 15.450805], [-0.067116, 10.304322, 16.763659], [-1.308255, 6.219331, 16.588656], [4.875386, 4.546958, 17.893104], [4.873466, 8.041637, 17.703656], [-0.088619, 2.961787, 0.696881], [-0.08861, 6.446747, 0.509054], [6.090315, 4.778631, 1.813195], [4.857315, 0.686578, 1.648749], [-0.086401, 6.596308, 2.945547], [6.091688, 2.499211, 2.750396], [4.855696, 0.804242, 4.114597], [-0.087236, 4.344227, 3.877907], [1.17595, 8.335466, 13.218396], [6.027632, 4.847218, 13.303152], [4.870232, 2.971085, 12.060264], [4.866715, 6.581426, 12.046311], [6.105697, 4.818098, 10.844097], [-1.318782, 8.326878, 10.845498], [-0.081217, 6.619318, 9.603025], [6.094517, 2.607861, 9.865557], [-1.318001, 8.410869, 8.437933], [4.864801, 4.389489, 8.710417], [6.098311, 2.669003, 7.461571], [6.094862, 6.190422, 7.496587], [-0.083322, 4.450787, 6.284851], [-0.083232, 8.032247, 6.279425], [6.092031, 6.167462, 5.056652], [6.088418, 2.639822, 5.142199]]}, "relaxed_by_dft_angstrom": {"symbols": ["Co", "Co", "Co", "Co", "Co", "Co", "Co", "Co", "Co", "Co", "Co", "Co", "Co", "Co", "Co", "Co", "Co", "In", "Co", "Co", "Co", "Co", "Co", "Co", "Co", "Co", "Co", "Co", "Co", "Co", "Co", "Co", "Co", "Co", "Co", "Co", "Co", "Co", "Co", "Co", "Co", "Co", "Co", "Co", "Co", "Co", "Co", "Co", "Co", "Co", "Co", "Co", "Co", "Co", "Co", "Co", "Co", "Co", "Co", "Co", "Co", "Co", "Co", "Co", "Co", "Co", "Co", "Co", "Co", "Co", "Co", "Co", "Co", "Co", "Co", "Co", "Co", "Co", "Co", "Co", "Co", "Co", "Co", "Co", "Co", "Co", "Co", "Co", "Co", "Co", "Co", "Co", "Co", "Co", "Co", "Co"], "cell": [[7.4136, 0.0, 0.0], [-1.2356, 7.573413, 0.0], [-1.215007, 3.408036, 18.323157]], "positions": [[-0.11977, 6.714615, 14.52743], [2.399654, 10.199962, 14.255965], [1.180306, 8.503652, 15.643075], [-0.094042, 4.382388, 15.514792], [2.409491, 10.314988, 16.740138], [1.169335, 6.214053, 16.580005], [-0.06624, 4.561629, 17.897581], [-0.067629, 8.027627, 17.703068], [2.385913, 2.969478, 0.687824], [2.388327, 6.443126, 0.515223], [1.149202, 4.787117, 1.802174], [-0.088807, 0.685744, 1.656406], [2.384639, 6.599554, 2.942946], [1.150162, 2.496976, 2.753851], [-0.086118, 0.807307, 4.11156], [2.381969, 4.344194, 3.88238], [3.647614, 8.39314, 13.208161], [1.169412, 4.777762, 13.27115], [-0.109014, 2.855868, 11.988977], [-0.126411, 6.611703, 12.009228], [1.158988, 4.798864, 10.699285], [1.156382, 8.298742, 10.837431], [2.399872, 6.621443, 9.59654], [1.162624, 2.58429, 9.863584], [1.161387, 8.413726, 8.432728], [-0.08673, 4.39183, 8.688622], [1.161566, 2.676156, 7.463042], [1.15821, 6.196033, 7.496842], [2.391484, 4.455727, 6.283827], [2.387667, 8.039031, 6.282247], [1.149726, 6.175128, 5.059788], [1.144076, 2.647058, 5.138115], [2.461765, 6.712179, 14.528135], [4.877874, 10.214804, 14.257748], [3.6438, 8.527862, 15.620989], [2.434789, 4.381234, 15.514702], [4.87062, 10.32426, 16.744951], [3.647728, 6.230173, 16.594735], [2.407435, 4.559006, 17.896631], [2.408039, 8.030556, 17.711081], [4.857058, 2.961975, 0.698458], [4.853728, 6.4528, 0.514515], [3.621293, 4.782424, 1.806924], [2.385038, 0.681274, 1.657178], [4.856508, 6.599545, 2.939216], [3.619115, 2.498985, 2.753575], [2.384181, 0.808337, 4.113556], [4.853927, 4.344842, 3.886358], [-1.31893, 8.352938, 13.204136], [3.726977, 4.834136, 13.299032], [2.431163, 2.822944, 12.012284], [2.457921, 6.616277, 12.011319], [3.622988, 4.795522, 10.853515], [3.637575, 8.350344, 10.858283], [4.857634, 6.594627, 9.631299], [3.629305, 2.59044, 9.865527], [3.633424, 8.406616, 8.445116], [2.406931, 4.39415, 8.688891], [3.639891, 2.668813, 7.462968], [3.631436, 6.202232, 7.487961], [4.859573, 4.45376, 6.294455], [4.860213, 8.041658, 6.278527], [3.621717, 6.17485, 5.059497], [3.616049, 2.646762, 5.13961], [4.872861, 6.688157, 14.500479], [-0.063032, 10.063207, 14.34904], [-1.317856, 8.506288, 15.636608], [4.873675, 4.410938, 15.460239], [-0.066348, 10.311647, 16.769498], [-1.310068, 6.218489, 16.596612], [4.875001, 4.553753, 17.891178], [4.872651, 8.038157, 17.715352], [-0.08925, 2.96837, 0.69312], [-0.091671, 6.44566, 0.517148], [6.089794, 4.783044, 1.807898], [4.855782, 0.684259, 1.657996], [-0.085753, 6.600856, 2.941927], [6.0916, 2.499166, 2.755978], [4.855232, 0.808364, 4.110805], [-0.086232, 4.344552, 3.881934], [1.179286, 8.295946, 13.232303], [6.022286, 4.8423, 13.297436], [4.871657, 2.969019, 12.044884], [4.862974, 6.57284, 12.047802], [6.103069, 4.807097, 10.849223], [-1.324595, 8.309799, 10.829302], [-0.081863, 6.616625, 9.588636], [6.096984, 2.601572, 9.858622], [-1.315666, 8.40915, 8.432796], [4.865938, 4.390929, 8.703582], [6.10108, 2.66965, 7.458743], [6.094855, 6.198143, 7.490294], [-0.084757, 4.456651, 6.284733], [-0.081617, 8.038999, 6.282803], [6.091349, 6.174337, 5.059776], [6.087369, 2.647769, 5.138365]]}}, {"cell": "(10-13) twin boundary with one In", "site": "in place of one Co, 0.1 Å from site 1, with like sites only 2.33 Å apart, 11 neighbours at 2.47–2.61 Å and the next at 3.33", "energy_from_the_grain_eV": -0.144, "dft_version": "0.2.0", "k_mesh": [5, 4, 2], "energy_eV": -493103.16305517347, "stress_GPa": [[-0.6188, -0.0453, 0.0381], [-0.0453, -2.4486, 0.3661], [0.0381, 0.3661, -3.2007]], "total_site_moment_bohr_magnetons": 179.81, "start_made_by": "relaxation in the learned potential PET-OMat", "start_angstrom": {"symbols": ["Co", "Co", "Co", "Co", "Co", "Co", "Co", "Co", "Co", "Co", "Co", "Co", "Co", "Co", "Co", "Co", "Co", "Co", "Co", "Co", "Co", "Co", "Co", "Co", "Co", "Co", "Co", "Co", "Co", "Co", "Co", "Co", "Co", "Co", "Co", "Co", "Co", "Co", "Co", "Co", "Co", "Co", "Co", "Co", "Co", "Co", "Co", "Co", "Co", "Co", "Co", "Co", "Co", "Co", "Co", "Co", "Co", "Co", "Co", "Co", "Co", "Co", "Co", "In", "Co", "Co", "Co", "Co", "Co", "Co", "Co", "Co", "Co", "Co", "Co", "Co", "Co", "Co", "Co", "Co", "Co", "Co", "Co", "Co", "Co", "Co", "Co", "Co", "Co", "Co", "Co", "Co", "Co", "Co", "Co", "Co"], "cell": [[7.4136, 0.0, 0.0], [-1.2356, 7.573413, 0.0], [-1.215007, 3.408036, 18.323157]], "positions": [[-0.065987, 6.660212, 14.479536], [2.404144, 10.197902, 14.248002], [1.168965, 8.501485, 15.611873], [-0.067745, 4.403667, 15.416268], [2.405231, 10.310762, 16.716485], [1.16908, 6.21843, 16.546468], [-0.067438, 4.545727, 17.855043], [-0.067956, 8.036712, 17.661652], [2.379411, 2.954772, 0.654292], [2.384293, 6.44415, 0.467383], [1.145869, 4.773409, 1.771116], [-0.086196, 0.689762, 1.613868], [2.384003, 6.586282, 2.911244], [1.153184, 2.49731, 2.731045], [-0.083986, 0.786128, 4.087987], [2.35249, 4.390869, 3.828337], [3.643358, 8.36407, 13.218646], [1.165019, 4.838182, 13.305607], [-0.073352, 2.970222, 12.073374], [-0.074168, 6.557873, 12.06758], [1.15312, 4.817487, 10.864562], [1.145473, 8.335299, 10.895515], [2.391184, 6.635691, 9.663799], [1.157342, 2.59898, 9.906033], [1.1531, 8.406251, 8.474189], [-0.081672, 4.375301, 8.722697], [1.172991, 2.677325, 7.474014], [1.135824, 6.184206, 7.540367], [2.345535, 4.510323, 6.364903], [2.391875, 7.891065, 6.359402], [1.143969, 6.152794, 5.054154], [1.053471, 2.642554, 5.132546], [2.40555, 6.658967, 14.480599], [4.876454, 10.197778, 14.246067], [3.639516, 8.500815, 15.611957], [2.403186, 4.402337, 15.416473], [4.875908, 10.309508, 16.71434], [3.64081, 6.217407, 16.546732], [2.405389, 4.546359, 17.85502], [2.404877, 8.034773, 17.664395], [4.861888, 2.954102, 0.653869], [4.857493, 6.444155, 0.46843], [3.621815, 4.769718, 1.779251], [2.382448, 0.677464, 1.603576], [4.863747, 6.584296, 2.911119], [3.621474, 2.4938, 2.650439], [2.332192, 0.72329, 4.046558], [4.891354, 4.392442, 3.829538], [-1.298835, 8.365734, 13.210865], [3.637727, 4.838116, 13.307837], [2.392116, 2.977433, 12.089552], [2.396042, 6.557045, 12.069767], [3.631533, 4.828376, 10.872679], [3.628754, 8.337663, 10.899931], [4.865589, 6.635132, 9.660554], [3.628823, 2.599583, 9.971035], [3.631337, 8.406003, 8.472547], [2.380354, 4.413766, 8.766071], [3.630135, 2.715115, 7.682547], [3.636574, 6.178097, 7.546262], [4.909387, 4.509529, 6.362109], [4.850817, 8.030215, 6.283826], [3.625692, 6.126235, 5.058479], [3.620728, 2.574724, 5.219882], [4.877957, 6.659833, 14.480539], [-0.068707, 10.197874, 14.246533], [-1.302044, 8.501301, 15.608023], [4.875833, 4.403506, 15.4162], [-0.066835, 10.310601, 16.71611], [-1.301619, 6.219606, 16.550594], [4.879042, 4.544429, 17.855808], [4.876982, 8.036283, 17.659977], [-0.086367, 2.954779, 0.667686], [-0.089791, 6.446738, 0.467083], [6.094722, 4.764712, 1.766969], [4.857906, 0.676428, 1.60394], [-0.090162, 6.582206, 2.907949], [6.085765, 2.493186, 2.733317], [4.908894, 0.711101, 4.055436], [-0.089205, 4.365551, 3.851755], [1.172867, 8.364922, 13.217228], [6.110211, 4.837923, 13.305652], [4.874717, 2.977388, 12.08987], [4.872977, 6.557535, 12.069398], [6.10664, 4.817049, 10.864854], [-1.314846, 8.339478, 10.883457], [-0.083734, 6.616629, 9.656476], [6.099398, 2.59694, 9.906096], [-1.314368, 8.426205, 8.462666], [4.881866, 4.412436, 8.763763], [6.084532, 2.671598, 7.471308], [6.106846, 6.212251, 7.522516], [-0.086406, 4.45834, 6.301254], [-0.075285, 8.044894, 6.285202], [6.098792, 6.178458, 5.059648], [6.186859, 2.635616, 5.132678]]}, "relaxed_by_dft_angstrom": {"symbols": ["Co", "Co", "Co", "Co", "Co", "Co", "Co", "Co", "Co", "Co", "Co", "Co", "Co", "Co", "Co", "Co", "Co", "Co", "Co", "Co", "Co", "Co", "Co", "Co", "Co", "Co", "Co", "Co", "Co", "Co", "Co", "Co", "Co", "Co", "Co", "Co", "Co", "Co", "Co", "Co", "Co", "Co", "Co", "Co", "Co", "Co", "Co", "Co", "Co", "Co", "Co", "Co", "Co", "Co", "Co", "Co", "Co", "Co", "Co", "Co", "Co", "Co", "Co", "In", "Co", "Co", "Co", "Co", "Co", "Co", "Co", "Co", "Co", "Co", "Co", "Co", "Co", "Co", "Co", "Co", "Co", "Co", "Co", "Co", "Co", "Co", "Co", "Co", "Co", "Co", "Co", "Co", "Co", "Co", "Co", "Co"], "cell": [[7.4136, 0.0, 0.0], [-1.2356, 7.573413, 0.0], [-1.215007, 3.408036, 18.323157]], "positions": [[-0.067157, 6.65373, 14.479914], [2.404233, 10.192009, 14.245179], [1.167935, 8.494162, 15.611586], [-0.067904, 4.399925, 15.415735], [2.405283, 10.302299, 16.721719], [1.168969, 6.214339, 16.544867], [-0.067062, 4.540581, 17.857891], [-0.069189, 8.037875, 17.657212], [2.378396, 2.947592, 0.660761], [2.38189, 6.4436, 0.462021], [1.147597, 4.763757, 1.779642], [-0.086812, 0.687572, 1.620802], [2.385304, 6.571316, 2.918215], [1.151269, 2.497992, 2.730219], [-0.082972, 0.782494, 4.083383], [2.35826, 4.38956, 3.829441], [3.642536, 8.35586, 13.220498], [1.165538, 4.830765, 13.302629], [-0.073511, 2.962562, 12.074679], [-0.074429, 6.554046, 12.067861], [1.15406, 4.810802, 10.87008], [1.143655, 8.332927, 10.893002], [2.3923, 6.633954, 9.654701], [1.156401, 2.60304, 9.90916], [1.151748, 8.419201, 8.471524], [-0.083501, 4.379844, 8.725343], [1.162432, 2.684939, 7.468053], [1.134582, 6.196174, 7.540782], [2.342398, 4.516628, 6.363189], [2.393553, 7.876692, 6.357416], [1.142604, 6.174431, 5.053608], [1.053058, 2.655134, 5.135666], [2.405284, 6.650069, 14.480828], [4.876192, 10.191946, 14.246299], [3.640013, 8.493717, 15.611719], [2.403077, 4.39674, 15.414482], [4.876362, 10.30619, 16.714274], [3.638934, 6.21446, 16.543848], [2.405347, 4.54176, 17.8564], [2.404684, 8.032378, 17.660479], [4.862961, 2.946083, 0.659041], [4.859992, 6.446355, 0.46531], [3.620887, 4.769361, 1.777754], [2.382711, 0.670321, 1.604759], [4.86793, 6.574607, 2.920372], [3.622129, 2.50128, 2.643441], [2.339075, 0.734483, 4.051319], [4.88643, 4.396366, 3.830367], [-1.29908, 8.359125, 13.208488], [3.63814, 4.827727, 13.306562], [2.392766, 2.972911, 12.093163], [2.395827, 6.551863, 12.064696], [3.630249, 4.821591, 10.871723], [3.628794, 8.333736, 10.897146], [4.862786, 6.634612, 9.658463], [3.627412, 2.594799, 9.976683], [3.633729, 8.423723, 8.472654], [2.380808, 4.41618, 8.763779], [3.629858, 2.735141, 7.69045], [3.63573, 6.189243, 7.54791], [4.911058, 4.51574, 6.359055], [4.854848, 8.041126, 6.278422], [3.624667, 6.150186, 5.055872], [3.624608, 2.587166, 5.221043], [4.877497, 6.652712, 14.48006], [-0.068837, 10.191514, 14.245959], [-1.302879, 8.495665, 15.604444], [4.874345, 4.399912, 15.413809], [-0.067415, 10.306173, 16.715627], [-1.30251, 6.215086, 16.550548], [4.877942, 4.541498, 17.857014], [4.877206, 8.037398, 17.655295], [-0.08593, 2.951105, 0.661501], [-0.08998, 6.445195, 0.469637], [6.095433, 4.754668, 1.775673], [4.858761, 0.671381, 1.598982], [-0.09323, 6.581283, 2.906205], [6.086488, 2.493136, 2.732725], [4.903925, 0.724563, 4.055357], [-0.088636, 4.377076, 3.861369], [1.173752, 8.356706, 13.218222], [6.111005, 4.831257, 13.301839], [4.875599, 2.9732, 12.093574], [4.873176, 6.551588, 12.067378], [6.105176, 4.810621, 10.870412], [-1.315484, 8.337279, 10.877852], [-0.082214, 6.617304, 9.657218], [6.098086, 2.599756, 9.90803], [-1.31365, 8.426124, 8.460537], [4.880275, 4.41572, 8.76165], [6.09642, 2.678726, 7.461723], [6.105778, 6.218834, 7.525476], [-0.085181, 4.483031, 6.309879], [-0.079084, 8.055498, 6.278282], [6.099647, 6.20245, 5.066842], [6.193587, 2.647734, 5.133582]]}}, {"cell": "clean Σ7(0001) twist boundary", "dft_version": "0.2.0", "k_mesh": [5, 5, 2], "energy_eV": -431046.17620130535, "stress_GPa": [[-1.3442, -0.006, 0.0108], [-0.006, -1.329, -0.0313], [0.0108, -0.0313, -3.2466]], "total_site_moment_bohr_magnetons": 160.09, "start_made_by": "relaxation in the learned potential PET-OMat", "start_angstrom": {"symbols": ["Co", "Co", "Co", "Co", "Co", "Co", "Co", "Co", "Co", "Co", "Co", "Co", "Co", "Co", "Co", "Co", "Co", "Co", "Co", "Co", "Co", "Co", "Co", "Co", "Co", "Co", "Co", "Co", "Co", "Co", "Co", "Co", "Co", "Co", "Co", "Co", "Co", "Co", "Co", "Co", "Co", "Co", "Co", "Co", "Co", "Co", "Co", "Co", "Co", "Co", "Co", "Co", "Co", "Co", "Co", "Co", "Co", "Co", "Co", "Co", "Co", "Co", "Co", "Co", "Co", "Co", "Co", "Co", "Co", "Co", "Co", "Co", "Co", "Co", "Co", "Co", "Co", "Co", "Co", "Co", "Co", "Co", "Co", "Co"], "cell": [[6.178, 2.140122, 0.0], [1.2356, 6.420366, 0.0], [1.2356, -3.56687, 24.167073]], "positions": [[3.109958, 3.232717, 21.205928], [8.099019, 4.728176, 19.216501], [3.102737, -1.06841, 21.168282], [1.842533, -1.735277, 19.167559], [4.30839, 1.082923, 21.205928], [3.066512, 0.329176, 19.167559], [5.570951, 3.195693, 21.205928], [4.329766, 2.503778, 19.193029], [5.565366, -1.063092, 21.180393], [5.607125, 4.547676, 19.216501], [6.792076, 1.072266, 21.168282], [5.461155, 0.375604, 19.216501], [8.036886, 3.227232, 21.168282], [6.844653, 2.497068, 19.167559], [0.62075, 0.366037, 1.018913], [8.038783, 4.641519, 23.182431], [1.853599, 2.504658, 1.017459], [1.856845, -1.771724, 23.183884], [3.093213, 4.64079, 1.018913], [3.09092, 0.359794, 23.183884], [4.332936, 6.784751, 1.018913], [4.329766, 2.503778, 23.198662], [4.329766, 2.503778, 1.002681], [4.326596, -1.777195, 23.182431], [5.568612, 4.647761, 1.017459], [5.56632, 0.366766, 23.182431], [6.802687, 6.77928, 1.017459], [6.805933, 2.502897, 23.183884], [0.560513, 0.27938, 4.984842], [5.549575, 1.774838, 2.995415], [1.814879, 2.510487, 5.033784], [0.622646, 1.780323, 3.033061], [3.198378, 4.631952, 4.984842], [1.867456, 3.935289, 3.033061], [3.052408, 0.459879, 4.984842], [3.094166, 6.070648, 3.02095], [4.329766, 2.503778, 5.008314], [3.088582, 1.811862, 2.995415], [5.593021, 4.678379, 5.033784], [4.351142, 3.924633, 2.995415], [6.816999, 6.742833, 5.033784], [5.556796, 6.075965, 3.033061], [1.35106, -1.677017, 15.078952], [6.196111, 0.234161, 17.068379], [4.862754, 3.838095, 15.116598], [3.460077, 3.582513, 17.117321], [7.140845, 2.893567, 15.078952], [5.698824, 2.717583, 17.117321], [3.261794, -0.125582, 15.078952], [1.858566, -0.349718, 17.091851], [6.800966, 5.357274, 15.104486], [4.126539, -1.165478, 17.068379], [2.90772, 2.2982, 15.116598], [7.609048, 4.162406, 17.068379], [5.218825, 1.375039, 15.116598], [3.830398, 1.211237, 17.117321], [2.564355, 4.742569, 11.098894], [6.095178, 0.264987, 13.102449], [4.855951, 3.824851, 11.100347], [3.448776, 3.620003, 13.100996], [7.151322, 2.913273, 11.098894], [5.736941, 2.708625, 13.100996], [3.273622, -0.144509, 11.098894], [1.858566, -0.349718, 13.086218], [6.800966, 5.357274, 11.115126], [5.38591, 5.152064, 13.102449], [2.922591, 2.298931, 11.100347], [1.508211, 2.094282, 13.102449], [5.210756, 1.387552, 11.100347], [3.803581, 1.182705, 13.100996], [2.463421, 4.773394, 7.132964], [7.308473, 6.684573, 9.122391], [4.829134, 3.796319, 7.084023], [3.440708, 3.632517, 9.084745], [1.050484, 0.84515, 7.132964], [5.751812, 2.709356, 9.084745], [4.532993, 6.173033, 7.132964], [1.858566, -0.349718, 9.096857], [6.800966, 5.357274, 7.109492], [5.397738, 5.133138, 9.122391], [2.960709, 2.289972, 7.084023], [1.518688, 2.113989, 9.122391], [5.199456, 1.425042, 7.084023], [3.796779, 1.169461, 9.084745]]}, "relaxed_by_dft_angstrom": {"symbols": ["Co", "Co", "Co", "Co", "Co", "Co", "Co", "Co", "Co", "Co", "Co", "Co", "Co", "Co", "Co", "Co", "Co", "Co", "Co", "Co", "Co", "Co", "Co", "Co", "Co", "Co", "Co", "Co", "Co", "Co", "Co", "Co", "Co", "Co", "Co", "Co", "Co", "Co", "Co", "Co", "Co", "Co", "Co", "Co", "Co", "Co", "Co", "Co", "Co", "Co", "Co", "Co", "Co", "Co", "Co", "Co", "Co", "Co", "Co", "Co", "Co", "Co", "Co", "Co", "Co", "Co", "Co", "Co", "Co", "Co", "Co", "Co", "Co", "Co", "Co", "Co", "Co", "Co", "Co", "Co", "Co", "Co", "Co", "Co"], "cell": [[6.178, 2.140122, 0.0], [1.2356, 6.420366, 0.0], [1.2356, -3.56687, 24.167073]], "positions": [[3.113488, 3.237392, 21.178122], [8.104955, 4.732617, 19.207993], [3.109112, -1.064983, 21.14821], [1.845696, -1.74068, 19.164713], [4.302576, 1.083643, 21.178122], [3.06961, 0.334617, 19.164713], [5.573234, 3.190298, 21.178122], [4.329766, 2.503778, 19.206269], [5.565366, -1.063092, 21.175832], [5.608003, 4.540315, 19.207993], [6.791856, 1.065032, 21.14821], [5.454341, 0.378523, 19.207993], [8.030731, 3.231041, 21.14821], [6.838393, 2.497031, 19.164713], [0.619379, 0.366729, 1.002921], [8.040153, 4.640826, 23.198422], [1.853692, 2.502887, 0.995248], [1.855358, -1.77269, 23.206095], [3.093298, 4.639257, 1.002921], [3.0925, 0.358989, 23.206095], [4.334221, 6.785591, 1.002921], [4.329766, 2.503778, 23.218346], [4.329766, 2.503778, 0.982997], [4.325311, -1.778036, 23.198422], [5.567032, 4.648567, 0.995248], [5.566234, 0.368299, 23.198422], [6.804175, 6.780246, 0.995248], [6.805841, 2.504668, 23.206095], [0.554578, 0.274939, 4.99335], [5.546044, 1.770163, 3.023222], [1.821139, 2.510525, 5.03663], [0.628802, 1.776515, 3.053133], [3.205192, 4.629032, 4.99335], [1.867677, 3.942524, 3.053133], [3.051529, 0.467241, 4.99335], [3.094166, 6.070648, 3.025511], [4.329766, 2.503778, 4.995074], [3.086298, 1.817257, 3.023222], [5.589923, 4.672939, 5.03663], [4.356956, 3.923913, 3.023222], [6.813837, 6.748235, 5.03663], [5.55042, 6.072539, 3.053133], [1.356725, -1.678507, 15.106758], [6.203522, 0.234343, 17.076887], [4.869883, 3.839346, 15.13667], [3.459219, 3.588715, 17.120167], [7.136722, 2.889405, 15.106758], [5.704623, 2.715225, 17.120167], [3.260251, -0.119931, 15.106758], [1.858566, -0.349718, 17.078611], [6.800966, 5.357274, 15.109048], [4.122676, -1.15915, 17.076887], [2.903072, 2.303748, 15.13667], [7.6055, 4.155896, 17.076887], [5.216344, 1.368239, 15.13667], [3.825457, 1.207394, 17.120167], [2.563706, 4.741177, 11.114885], [6.095826, 0.266379, 13.086458], [4.854928, 3.8263, 11.122559], [3.44701, 3.619842, 13.078785], [7.15044, 2.914531, 11.114885], [5.737685, 2.710235, 13.078785], [3.275152, -0.144374, 11.114885], [1.858566, -0.349718, 13.066533], [6.800966, 5.357274, 11.13481], [5.384381, 5.15193, 13.086458], [2.921848, 2.29732, 11.122559], [1.509092, 2.093025, 13.086458], [5.212523, 1.387713, 11.122559], [3.804604, 1.181256, 13.078785], [2.45601, 4.773212, 7.124457], [7.302807, 6.686062, 9.094585], [4.834076, 3.800162, 7.081176], [3.443188, 3.639317, 9.064674], [1.054032, 0.851659, 7.124457], [5.756461, 2.703808, 9.064674], [4.536856, 6.166706, 7.124457], [1.858566, -0.349718, 9.092295], [6.800966, 5.357274, 7.122733], [5.399281, 5.127486, 9.094585], [2.95491, 2.292331, 7.081176], [1.52281, 2.118151, 9.094585], [5.200313, 1.418841, 7.081176], [3.78965, 1.168209, 9.064674]]}}, {"cell": "Σ7(0001) twist boundary with one In", "site": "in place of one Co, 0.4 Å from site 1, with like sites only 2.26 Å apart, 10 neighbours at 2.45–2.62 Å and the next at 3.17", "energy_from_the_grain_eV": -0.197, "dft_version": "0.2.0", "k_mesh": [5, 5, 2], "energy_eV": -431525.28159944655, "stress_GPa": [[-3.1656, 0.0004, 0.044], [0.0004, -3.1616, 0.0117], [0.044, 0.0117, -5.4824]], "total_site_moment_bohr_magnetons": 156.81, "start_made_by": "relaxation in the learned potential PET-OMat", "start_angstrom": {"symbols": ["Co", "Co", "Co", "Co", "Co", "Co", "Co", "Co", "Co", "Co", "Co", "Co", "Co", "Co", "Co", "Co", "Co", "Co", "Co", "Co", "Co", "Co", "Co", "Co", "Co", "Co", "Co", "Co", "In", "Co", "Co", "Co", "Co", "Co", "Co", "Co", "Co", "Co", "Co", "Co", "Co", "Co", "Co", "Co", "Co", "Co", "Co", "Co", "Co", "Co", "Co", "Co", "Co", "Co", "Co", "Co", "Co", "Co", "Co", "Co", "Co", "Co", "Co", "Co", "Co", "Co", "Co", "Co", "Co", "Co", "Co", "Co", "Co", "Co", "Co", "Co", "Co", "Co", "Co", "Co", "Co", "Co", "Co", "Co"], "cell": [[6.178, 2.140122, 0.0], [1.2356, 6.420366, 0.0], [1.2356, -3.56687, 24.167073]], "positions": [[3.270079, 3.422169, 21.161966], [8.232606, 4.885365, 19.165213], [3.285351, -0.880021, 21.151549], [2.054843, -1.613908, 19.168696], [4.47091, 1.276608, 21.145781], [3.198144, 0.486444, 19.207175], [5.732984, 3.396906, 21.136168], [4.463158, 2.699626, 19.186602], [5.7484, -0.842286, 21.167958], [5.844393, 4.814266, 19.205047], [6.987733, 1.270668, 21.14211], [5.69093, 0.666842, 19.204403], [8.193593, 3.433812, 21.142673], [6.967663, 2.70296, 19.160161], [0.792405, 0.563066, 0.971994], [8.208902, 4.840473, 23.180326], [2.032389, 2.709061, 0.952585], [2.026484, -1.577621, 23.186376], [3.270759, 4.834468, 0.958935], [3.263159, 0.56102, 23.173219], [4.511272, 6.990214, 0.95961], [4.50189, 2.703441, 23.184582], [4.492017, 2.701186, 0.95442], [4.501263, -1.580824, 23.166848], [5.724712, 4.848114, 0.953524], [5.737276, 0.567526, 23.166953], [6.974528, 6.972156, 0.953699], [6.971965, 2.704386, 23.173823], [0.782482, 0.552112, 5.042996], [5.685372, 1.953542, 2.938817], [2.039681, 2.813918, 5.009116], [0.796506, 2.037611, 2.932645], [3.369549, 4.774456, 5.013709], [2.048743, 4.163881, 3.003259], [3.37057, 0.616147, 5.022568], [3.312053, 6.244523, 2.916778], [4.394757, 2.6512, 4.992951], [3.227617, 1.995982, 3.009164], [5.640013, 4.906999, 5.020329], [4.52148, 4.096686, 3.009643], [6.951963, 6.867182, 5.016836], [5.728337, 6.264284, 3.005975], [1.181396, -1.866126, 15.153745], [5.971774, -0.040289, 17.086369], [4.700474, 3.616731, 15.147176], [3.277922, 3.42973, 17.128551], [6.982712, 2.708681, 15.125417], [5.612926, 2.488406, 17.119466], [3.100074, -0.313521, 15.143759], [1.688406, -0.509554, 17.101308], [6.614651, 5.144877, 15.121864], [3.874662, -1.437332, 17.085005], [2.732887, 2.113949, 15.147602], [7.477811, 4.005713, 17.124472], [5.065622, 1.167373, 15.137456], [3.699958, 1.05541, 17.082138], [2.390151, 4.530957, 11.158823], [5.932158, 0.063586, 13.12202], [4.682418, 3.649751, 11.165064], [3.278873, 3.427582, 13.113761], [6.98778, 2.716947, 11.167168], [5.572451, 2.51462, 13.101926], [3.115485, -0.339219, 11.165257], [1.691775, -0.550603, 13.103852], [6.628945, 5.167654, 11.169995], [5.216555, 4.954978, 13.121849], [2.771063, 2.103559, 11.16491], [1.343662, 1.899893, 13.108303], [5.046856, 1.178555, 11.171926], [3.635591, 0.984793, 13.115436], [2.346451, 4.543538, 7.106774], [7.145775, 6.508641, 9.101575], [4.716007, 3.673935, 7.108689], [3.284828, 3.437137, 9.079188], [0.819811, 0.588057, 7.443541], [5.532921, 2.504902, 9.181122], [4.321755, 6.01223, 7.110586], [1.718205, -0.586571, 9.198045], [6.693122, 5.171794, 7.129587], [5.248932, 4.952601, 9.101298], [2.775682, 2.074431, 7.110108], [1.368246, 1.95042, 9.175602], [5.010945, 1.229494, 7.113247], [3.616352, 0.960654, 9.107124]]}, "relaxed_by_dft_angstrom": {"symbols": ["Co", "Co", "Co", "Co", "Co", "Co", "Co", "Co", "Co", "Co", "Co", "Co", "Co", "Co", "Co", "Co", "Co", "Co", "Co", "Co", "Co", "Co", "Co", "Co", "Co", "Co", "Co", "Co", "In", "Co", "Co", "Co", "Co", "Co", "Co", "Co", "Co", "Co", "Co", "Co", "Co", "Co", "Co", "Co", "Co", "Co", "Co", "Co", "Co", "Co", "Co", "Co", "Co", "Co", "Co", "Co", "Co", "Co", "Co", "Co", "Co", "Co", "Co", "Co", "Co", "Co", "Co", "Co", "Co", "Co", "Co", "Co", "Co", "Co", "Co", "Co", "Co", "Co", "Co", "Co", "Co", "Co", "Co", "Co"], "cell": [[6.178, 2.140122, 0.0], [1.2356, 6.420366, 0.0], [1.2356, -3.56687, 24.167073]], "positions": [[3.264992, 3.416633, 21.173934], [8.237059, 4.881794, 19.155685], [3.279952, -0.881935, 21.175812], [2.043908, -1.619955, 19.147758], [4.477107, 1.268638, 21.180965], [3.193436, 0.466273, 19.201469], [5.722212, 3.394049, 21.162327], [4.453731, 2.706186, 19.159125], [5.741185, -0.846233, 21.178234], [5.852993, 4.820724, 19.20217], [6.994621, 1.272235, 21.159862], [5.683996, 0.670399, 19.209892], [8.197035, 3.43664, 21.159902], [6.97415, 2.699791, 19.180884], [0.795149, 0.562244, 0.994251], [8.209402, 4.836871, 23.166689], [2.034613, 2.704776, 0.978789], [2.02552, -1.577778, 23.16776], [3.266795, 4.837849, 0.977664], [3.260833, 0.558979, 23.14306], [4.511048, 6.988913, 0.982323], [4.503418, 2.704686, 23.167106], [4.497644, 2.704334, 0.978377], [4.503489, -1.581307, 23.141703], [5.728043, 4.846929, 0.983283], [5.737053, 0.565119, 23.142328], [6.974072, 6.97186, 0.983555], [6.971838, 2.700828, 23.157155], [0.796069, 0.562832, 5.07889], [5.69666, 1.966066, 2.915796], [2.043465, 2.820746, 5.012785], [0.79578, 2.036242, 2.916635], [3.365942, 4.778234, 5.012667], [2.051758, 4.160968, 2.979115], [3.374987, 0.60194, 5.007463], [3.306818, 6.245754, 2.916567], [4.397925, 2.656335, 5.013489], [3.227982, 1.990271, 2.979118], [5.65638, 4.918938, 5.009449], [4.519483, 4.09484, 2.979297], [6.953721, 6.872891, 5.008356], [5.737529, 6.269431, 2.980024], [1.180004, -1.854991, 15.14095], [5.964349, -0.040166, 17.090715], [4.698942, 3.612563, 15.143292], [3.281987, 3.426471, 17.11135], [6.985941, 2.715885, 15.115635], [5.617231, 2.502038, 17.133501], [3.105346, -0.313803, 15.12391], [1.681327, -0.499559, 17.121368], [6.614353, 5.150192, 15.127756], [3.877597, -1.429272, 17.081992], [2.730782, 2.110059, 15.143519], [7.481875, 4.005705, 17.127179], [5.069851, 1.173843, 15.129348], [3.713801, 1.061607, 17.089079], [2.382784, 4.524506, 11.153529], [5.930012, 0.063475, 13.136655], [4.679341, 3.656325, 11.152127], [3.281003, 3.428607, 13.130885], [6.987272, 2.714966, 11.150951], [5.567708, 2.517476, 13.104462], [3.11187, -0.324673, 11.163675], [1.690189, -0.555381, 13.105128], [6.614738, 5.157862, 11.163461], [5.219269, 4.95645, 13.136411], [2.779074, 2.10237, 11.151358], [1.348664, 1.903077, 13.105389], [5.057874, 1.17029, 11.162777], [3.635232, 0.986282, 13.135181], [2.350495, 4.546341, 7.089795], [7.144852, 6.52072, 9.104909], [4.710828, 3.665791, 7.088059], [3.278318, 3.426848, 9.054626], [0.809087, 0.573904, 7.531679], [5.498859, 2.504124, 9.214212], [4.312815, 6.019424, 7.092767], [1.732544, -0.609107, 9.215628], [6.689147, 5.165035, 7.091191], [5.260669, 4.951837, 9.104073], [2.771636, 2.065067, 7.088352], [1.368695, 1.966195, 9.214394], [5.008031, 1.23199, 7.091732], [3.608815, 0.9476, 9.103575]]}}, {"cell": "Σ7(0001) twist boundary with one In", "site": "in place of one Co, 0.0 Å from site 3, 12 neighbours at 2.51–2.60 Å and the next at 3.47", "energy_from_the_grain_eV": 0.09, "dft_version": "0.2.0", "k_mesh": [5, 5, 2], "energy_eV": -431524.9982940362, "stress_GPa": [[-3.4633, -0.0082, 0.0081], [-0.0082, -3.4421, -0.0267], [0.0081, -0.0267, -5.4013]], "total_site_moment_bohr_magnetons": 156.68, "start_made_by": "relaxation in the learned potential PET-OMat", "start_angstrom": {"symbols": ["Co", "Co", "Co", "Co", "Co", "Co", "Co", "Co", "Co", "Co", "Co", "Co", "Co", "Co", "Co", "Co", "Co", "Co", "Co", "Co", "Co", "Co", "Co", "Co", "Co", "Co", "Co", "Co", "Co", "Co", "Co", "Co", "Co", "Co", "Co", "Co", "In", "Co", "Co", "Co", "Co", "Co", "Co", "Co", "Co", "Co", "Co", "Co", "Co", "Co", "Co", "Co", "Co", "Co", "Co", "Co", "Co", "Co", "Co", "Co", "Co", "Co", "Co", "Co", "Co", "Co", "Co", "Co", "Co", "Co", "Co", "Co", "Co", "Co", "Co", "Co", "Co", "Co", "Co", "Co", "Co", "Co", "Co", "Co"], "cell": [[6.178, 2.140122, 0.0], [1.2356, 6.420366, 0.0], [1.2356, -3.56687, 24.167073]], "positions": [[3.115927, 3.238281, 21.161038], [8.108622, 4.736187, 19.200731], [3.112128, -1.065014, 21.129806], [1.848463, -1.739163, 19.158625], [4.304704, 1.084497, 21.161038], [3.07103, 0.335441, 19.158625], [5.575548, 3.190901, 21.161038], [4.33206, 2.50456, 19.200796], [5.56766, -1.06231, 21.15978], [5.612024, 4.538513, 19.200731], [6.793085, 1.065595, 21.129806], [5.453533, 0.3791, 19.200731], [8.033368, 3.232854, 21.129806], [6.841086, 2.497035, 19.158625], [0.62282, 0.378756, 0.957358], [8.042451, 4.639899, 23.170836], [1.846977, 2.500499, 0.957474], [1.855568, -1.770475, 23.173014], [3.085278, 4.635409, 0.957358], [3.094595, 0.35725, 23.173014], [4.34568, 6.779756, 0.957358], [4.33206, 2.50456, 23.188237], [4.33206, 2.50456, 0.946832], [4.326122, -1.776404, 23.170836], [5.571084, 4.658735, 0.957474], [5.570005, 0.369939, 23.170836], [6.813718, 6.774812, 0.957474], [6.810417, 2.506538, 23.173014], [0.668877, 0.290818, 4.934002], [5.5864, 1.755317, 2.925093], [1.747801, 2.466585, 5.080514], [0.611617, 1.790002, 3.039823], [3.138409, 4.719265, 4.934002], [1.868707, 3.920084, 3.039823], [3.010894, 0.363475, 4.934002], [3.09646, 6.07143, 2.935539], [4.33206, 2.50456, 5.054535], [3.056027, 1.79289, 2.925093], [5.591303, 4.761581, 5.080514], [4.353753, 3.965472, 2.925093], [6.892677, 6.705878, 5.080514], [5.573456, 6.083837, 3.039823], [1.359939, -1.677986, 15.124464], [6.208478, 0.234443, 17.084234], [4.872508, 3.840731, 15.153388], [3.462162, 3.588674, 17.125689], [7.13833, 2.889521, 15.124464], [5.70588, 2.715857, 17.125689], [3.262311, -0.118223, 15.124464], [1.86086, -0.348936, 17.084241], [6.80326, 5.358056, 15.127242], [4.124229, -1.155722, 17.084234], [2.904678, 2.304515, 15.153388], [7.605872, 4.154713, 17.084234], [5.218994, 1.368433, 15.153388], [3.828138, 1.209149, 17.125689], [2.566135, 4.749199, 11.156895], [6.099513, 0.265878, 13.115813], [4.860286, 3.829532, 11.167349], [3.449504, 3.620949, 13.107179], [7.158936, 2.911575, 11.156895], [5.740161, 2.710681, 13.107179], [3.271108, -0.147095, 11.156895], [1.86086, -0.348936, 13.099045], [6.80326, 5.358056, 11.175005], [5.387089, 5.154561, 13.115813], [2.920488, 2.29953, 11.167349], [1.509577, 2.093241, 13.115813], [5.215406, 1.384617, 11.167349], [3.806516, 1.182049, 13.107179], [2.492416, 4.752163, 7.132994], [7.322887, 6.680115, 9.138435], [4.854773, 3.853401, 7.23273], [3.442352, 3.642566, 9.136597], [1.020363, 0.833814, 7.132994], [5.762457, 2.706066, 9.136597], [4.540999, 6.207946, 7.132994], [1.86086, -0.348936, 9.108763], [6.80326, 5.358056, 7.166039], [5.398508, 5.147035, 9.138435], [2.902572, 2.282823, 7.23273], [1.510383, 2.106894, 9.138435], [5.238834, 1.377456, 7.23273], [3.791372, 1.165047, 9.136597]]}, "relaxed_by_dft_angstrom": {"symbols": ["Co", "Co", "Co", "Co", "Co", "Co", "Co", "Co", "Co", "Co", "Co", "Co", "Co", "Co", "Co", "Co", "Co", "Co", "Co", "Co", "Co", "Co", "Co", "Co", "Co", "Co", "Co", "Co", "Co", "Co", "Co", "Co", "Co", "Co", "Co", "Co", "In", "Co", "Co", "Co", "Co", "Co", "Co", "Co", "Co", "Co", "Co", "Co", "Co", "Co", "Co", "Co", "Co", "Co", "Co", "Co", "Co", "Co", "Co", "Co", "Co", "Co", "Co", "Co", "Co", "Co", "Co", "Co", "Co", "Co", "Co", "Co", "Co", "Co", "Co", "Co", "Co", "Co", "Co", "Co", "Co", "Co", "Co", "Co"], "cell": [[6.178, 2.140122, 0.0], [1.2356, 6.420366, 0.0], [1.2356, -3.56687, 24.167073]], "positions": [[3.115093, 3.235736, 21.178261], [8.109517, 4.743555, 19.199549], [3.111707, -1.063735, 21.139054], [1.847433, -1.736579, 19.158643], [4.307326, 1.085047, 21.178261], [3.069307, 0.333257, 19.158643], [5.573761, 3.192896, 21.178261], [4.33206, 2.50456, 19.199659], [5.56766, -1.06231, 21.181274], [5.617958, 4.534055, 19.199549], [6.794402, 1.065319, 21.139054], [5.446705, 0.376192, 19.199549], [8.03247, 3.231851, 21.139054], [6.843839, 2.496635, 19.158643], [0.624607, 0.384503, 0.980704], [8.044252, 4.636562, 23.161932], [1.845104, 2.501517, 0.973862], [1.85498, -1.770179, 23.153722], [3.079409, 4.634084, 0.980704], [3.094633, 0.356593, 23.153722], [4.349763, 6.775337, 0.980704], [4.33206, 2.50456, 23.183101], [4.33206, 2.50456, 0.958728], [4.322332, -1.776294, 23.161932], [5.572903, 4.659848, 0.973862], [5.571996, 0.373167, 23.161932], [6.813773, 6.77268, 0.973862], [6.810967, 2.5069, 23.153722], [0.664459, 0.270331, 4.957709], [5.589521, 1.746777, 2.894132], [1.733268, 2.460612, 5.087582], [0.60435, 1.786141, 3.031645], [3.158359, 4.725683, 4.957709], [1.875683, 3.915722, 3.031645], [2.995361, 0.377543, 4.957709], [3.09646, 6.07143, 2.934115], [4.33206, 2.50456, 5.035139], [3.04707, 1.794458, 2.894132], [5.593396, 4.777154, 5.087582], [4.359588, 3.972444, 2.894132], [6.905116, 6.69628, 5.087582], [5.573746, 6.09206, 3.031645], [1.359454, -1.678378, 15.1221], [6.210641, 0.232814, 17.086171], [4.871493, 3.840502, 15.153194], [3.463072, 3.588313, 17.130237], [7.138233, 2.890137, 15.1221], [5.705112, 2.715249, 17.130237], [3.262893, -0.118446, 15.1221], [1.86086, -0.348936, 17.08918], [6.80326, 5.358056, 15.128084], [4.124559, -1.153034, 17.086171], [2.905383, 2.303751, 15.153194], [7.60338, 4.153655, 17.086171], [5.219303, 1.369426, 15.153194], [3.827996, 1.210117, 17.130237], [2.566892, 4.747998, 11.154928], [6.100356, 0.265816, 13.118687], [4.860787, 3.826434, 11.159231], [3.449826, 3.62091, 13.108661], [7.157518, 2.911521, 11.154928], [5.739964, 2.710422, 13.108661], [3.271769, -0.145839, 11.154928], [1.86086, -0.348936, 13.103787], [6.80326, 5.358056, 11.172431], [5.38672, 5.155321, 13.118687], [2.922919, 2.301514, 11.159231], [1.509103, 2.092542, 13.118687], [5.212473, 1.385731, 11.159231], [3.80639, 1.182348, 13.108661], [2.494358, 4.751195, 7.139254], [7.326507, 6.681023, 9.140725], [4.843429, 3.854846, 7.199859], [3.440576, 3.634006, 9.127488], [1.018554, 0.832617, 7.139254], [5.755931, 2.711885, 9.127488], [4.540868, 6.210112, 7.139254], [1.86086, -0.348936, 9.098193], [6.80326, 5.358056, 7.182614], [5.395913, 5.149718, 9.140725], [2.906993, 2.272275, 7.199859], [1.509359, 2.103305, 9.140725], [5.245758, 1.386558, 7.199859], [3.799673, 1.167789, 9.127488]]}}, {"cell": "Σ7(0001) twist boundary with one In", "site": "in place of one Co, 0.0 Å from site 6, with like sites only 2.42 Å apart, 12 neighbours at 2.54–2.59 Å and the next at 3.44", "energy_from_the_grain_eV": 0.179, "dft_version": "0.2.0", "k_mesh": [5, 5, 2], "energy_eV": -431524.912967191, "stress_GPa": [[-3.569, -0.0001, -0.0421], [-0.0001, -3.6485, -0.0364], [-0.0421, -0.0364, -5.2743]], "total_site_moment_bohr_magnetons": 156.86, "start_made_by": "relaxation in the learned potential PET-OMat", "start_angstrom": {"symbols": ["Co", "Co", "Co", "Co", "Co", "Co", "Co", "Co", "Co", "Co", "Co", "Co", "Co", "Co", "Co", "Co", "Co", "Co", "Co", "Co", "Co", "Co", "Co", "Co", "Co", "Co", "Co", "Co", "Co", "Co", "Co", "Co", "Co", "Co", "Co", "Co", "Co", "Co", "Co", "Co", "Co", "Co", "Co", "Co", "Co", "Co", "Co", "Co", "Co", "Co", "Co", "Co", "Co", "Co", "Co", "Co", "Co", "Co", "Co", "Co", "Co", "Co", "Co", "Co", "Co", "In", "Co", "Co", "Co", "Co", "Co", "Co", "Co", "Co", "Co", "Co", "Co", "Co", "Co", "Co", "Co", "Co", "Co", "Co"], "cell": [[6.178, 2.140122, 0.0], [1.2356, 6.420366, 0.0], [1.2356, -3.56687, 24.167073]], "positions": [[3.109301, 3.243968, 21.205133], [8.094187, 4.745089, 19.247201], [3.103674, -1.05725, 21.175155], [1.841369, -1.734224, 19.202373], [4.297446, 1.089511, 21.204047], [3.063135, 0.342717, 19.195174], [5.568747, 3.195997, 21.207103], [4.324724, 2.509418, 19.245841], [5.558929, -1.056142, 21.204014], [5.598765, 4.542885, 19.248617], [6.785585, 1.070137, 21.175132], [5.445969, 0.383441, 19.238493], [8.027701, 3.238499, 21.17668], [6.835934, 2.504677, 19.21039], [0.615418, 0.371422, 1.008286], [8.035168, 4.646238, 23.215259], [1.849993, 2.5072, 1.001209], [1.850585, -1.767344, 23.222489], [3.089962, 4.643963, 1.008496], [3.08796, 0.364039, 23.223013], [4.330685, 6.790415, 1.008238], [4.324604, 2.508411, 23.234917], [4.325871, 2.508317, 0.988067], [4.31999, -1.773014, 23.215235], [5.563927, 4.653445, 1.000643], [5.561192, 0.373848, 23.215397], [6.800419, 6.784259, 1.000765], [6.801551, 2.509526, 23.222613], [0.54953, 0.274947, 4.976879], [5.541697, 1.771956, 3.016899], [1.818947, 2.513975, 5.022211], [0.625371, 1.779566, 3.048939], [3.205841, 4.630531, 4.97397], [1.864664, 3.94543, 3.046735], [3.045242, 0.47071, 4.982422], [3.09068, 6.074496, 3.019716], [4.328367, 2.506247, 4.979398], [3.082958, 1.820691, 3.019001], [5.588528, 4.67564, 5.023697], [4.354989, 3.926148, 3.016876], [6.810525, 6.748313, 5.019018], [5.545367, 6.075639, 3.048592], [1.38112, -1.668579, 15.131992], [6.224473, 0.236303, 17.12455], [4.859381, 3.793193, 15.257535], [3.459721, 3.580933, 17.17301], [7.127386, 2.896327, 15.13249], [5.715035, 2.695043, 17.167729], [3.231581, -0.071539, 15.224961], [1.860931, -0.353383, 17.121738], [6.862963, 5.362031, 15.227015], [4.136276, -1.166161, 17.120019], [2.915087, 2.306772, 15.17846], [7.629188, 4.133266, 17.128106], [5.229334, 1.349535, 15.162879], [3.844917, 1.205618, 17.163431], [2.587177, 4.749708, 11.098778], [6.176901, 0.299887, 13.090829], [4.842268, 3.770704, 11.016], [3.385285, 3.571332, 13.08219], [7.142437, 2.918122, 11.098062], [5.743727, 2.621745, 13.083771], [3.25069, -0.105389, 11.010071], [1.796301, -0.31088, 13.070186], [6.864544, 5.361396, 11.030367], [5.393482, 5.146726, 13.094739], [2.930747, 2.292907, 11.090944], [1.59005, 2.05126, 13.09125], [5.223633, 1.365264, 11.108291], [3.80799, 1.256668, 13.086325], [2.462404, 4.774927, 7.092745], [7.317636, 6.689947, 9.060554], [4.84144, 3.79746, 7.060084], [3.43992, 3.638695, 9.027053], [1.060378, 0.85306, 7.092824], [5.765441, 2.693561, 9.031679], [4.545163, 6.165216, 7.100219], [1.858377, -0.347622, 9.05717], [6.808687, 5.358135, 7.100696], [5.407168, 5.126513, 9.066768], [2.961524, 2.290974, 7.052628], [1.535407, 2.106637, 9.057046], [5.207612, 1.418603, 7.051478], [3.803747, 1.174351, 9.027311]]}, "relaxed_by_dft_angstrom": {"symbols": ["Co", "Co", "Co", "Co", "Co", "Co", "Co", "Co", "Co", "Co", "Co", "Co", "Co", "Co", "Co", "Co", "Co", "Co", "Co", "Co", "Co", "Co", "Co", "Co", "Co", "Co", "Co", "Co", "Co", "Co", "Co", "Co", "Co", "Co", "Co", "Co", "Co", "Co", "Co", "Co", "Co", "Co", "Co", "Co", "Co", "Co", "Co", "Co", "Co", "Co", "Co", "Co", "Co", "Co", "Co", "Co", "Co", "Co", "Co", "Co", "Co", "Co", "Co", "Co", "Co", "In", "Co", "Co", "Co", "Co", "Co", "Co", "Co", "Co", "Co", "Co", "Co", "Co", "Co", "Co", "Co", "Co", "Co", "Co"], "cell": [[6.178, 2.140122, 0.0], [1.2356, 6.420366, 0.0], [1.2356, -3.56687, 24.167073]], "positions": [[3.116512, 3.239942, 21.208211], [8.10941, 4.737685, 19.242743], [3.111389, -1.061891, 21.179996], [1.853697, -1.73725, 19.198082], [4.305618, 1.085766, 21.207991], [3.0731, 0.337589, 19.197643], [5.574743, 3.189954, 21.215073], [4.336295, 2.50702, 19.239808], [5.56878, -1.059337, 21.209345], [5.623008, 4.534746, 19.260319], [6.79524, 1.066432, 21.178544], [5.457242, 0.376184, 19.242073], [8.034222, 3.233044, 21.178214], [6.845121, 2.495315, 19.204491], [0.618424, 0.369225, 1.015326], [8.040668, 4.64236, 23.212782], [1.852294, 2.504715, 1.006123], [1.855621, -1.770742, 23.217733], [3.092316, 4.640674, 1.014248], [3.091883, 0.360708, 23.219205], [4.335002, 6.787225, 1.013604], [4.328706, 2.505257, 23.232522], [4.328371, 2.505902, 0.992354], [4.324619, -1.776596, 23.212453], [5.567441, 4.650355, 1.005428], [5.56582, 0.371377, 23.211774], [6.803198, 6.781231, 1.006717], [6.806833, 2.505828, 23.218662], [0.554509, 0.267142, 4.97162], [5.543956, 1.770049, 3.010907], [1.821139, 2.513673, 5.026279], [0.626304, 1.778755, 3.047497], [3.214202, 4.630763, 4.97129], [1.867404, 3.942464, 3.0438], [3.049279, 0.473004, 4.98054], [3.093902, 6.072053, 3.019277], [4.331386, 2.50664, 4.984519], [3.085007, 1.818283, 3.013845], [5.592701, 4.673311, 5.034014], [4.358884, 3.92401, 3.011161], [6.812268, 6.745791, 5.020065], [5.548775, 6.072223, 3.046793], [1.375494, -1.660361, 15.115591], [6.212786, 0.249313, 17.118233], [4.854107, 3.801654, 15.245362], [3.447818, 3.583352, 17.165135], [7.123492, 2.90614, 15.117291], [5.708691, 2.704126, 17.168243], [3.232364, -0.067339, 15.207278], [1.852534, -0.347277, 17.122935], [6.85249, 5.369441, 15.224788], [4.1181, -1.159459, 17.149965], [2.911157, 2.311281, 15.158649], [7.612878, 4.144221, 17.12727], [5.220101, 1.356289, 15.145797], [3.833339, 1.213838, 17.168115], [2.584566, 4.749916, 11.092582], [6.177951, 0.291444, 13.103449], [4.842478, 3.768671, 10.997339], [3.399142, 3.569441, 13.088245], [7.13866, 2.918826, 11.093433], [5.726543, 2.6191, 13.094301], [3.249334, -0.115837, 10.990475], [1.79132, -0.297589, 13.084739], [6.859907, 5.362932, 11.013706], [5.389263, 5.148975, 13.118001], [2.928198, 2.290023, 11.076893], [1.579665, 2.071435, 13.102312], [5.21924, 1.362796, 11.100657], [3.788285, 1.246271, 13.090768], [2.449218, 4.787781, 7.080002], [7.312475, 6.686985, 9.076901], [4.830794, 3.795262, 7.061433], [3.436661, 3.643777, 9.042267], [1.062987, 0.861354, 7.080383], [5.760249, 2.697104, 9.047281], [4.537192, 6.162836, 7.097768], [1.852319, -0.349281, 9.074165], [6.808463, 5.361864, 7.094926], [5.403731, 5.133564, 9.064241], [2.964062, 2.290147, 7.050543], [1.524686, 2.10466, 9.076784], [5.204926, 1.427649, 7.042165], [3.800073, 1.176798, 9.044823]]}}], "run_times": ["r²SCAN lattice constants in the DFT code (2 atoms): 114 s on 16 vCPUs (AMD EPYC).", "r²SCAN equation of state in the DFT code (2 atoms): 35 s on 16 vCPUs (AMD EPYC).", "vibrations with the learned potential PET-OMat (96 atoms): 72 s on 16 vCPUs (AMD EPYC).", "search for sites, and vibrations, with the learned potential PET-OMat, 4 runs (80 to 96 atoms): 71 to 196 s each on 16 vCPUs (Intel Xeon).", "r²SCAN relaxation, 13 runs (80 to 96 atoms): 153 to 7,919 s each on 60 vCPUs (AMD EPYC, Intel Xeon).", "search for the boundary's structure with the learned potential PET-OMat, 3 runs (80 to 96 atoms): 78 to 117 s each on 16 vCPUs (Intel Xeon).", "r²SCAN relaxation (84 atoms): 2,105 s on 16 vCPUs (Intel Xeon)."]}